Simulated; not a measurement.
{"material": "S in Ni at 550 K", "family": "solutes at the grain boundaries of a chip's metals", "design": {"metal": "Ni", "solute": "S", "kelvin": 550}, "subject": "A solute's segregation to high-angle grain boundaries of a metal", "method": "The DFT code: r²SCAN with PAW at 420 eV and Gaussian smearing of 0.2 eV, extrapolated to none, with spin where the host is Ni, and a starting spin on solutes that may keep one. One solute lies in a cube of 108 atoms, or at one of three high-angle boundaries in a periodic bicrystal of 88 to 100. The learned potential PET-OMat (or PET-MAD, for O and F in Ni) picks up to four sites at each, and DFT relaxes them. The boundaries' widths, the harmonic vibrations and the thermal expansion come from such a potential. White and Coghlan's isotherm combines the sites. Each energy is corrected, from DFT's stress, for the strain that the cell would release if the grain could swell or the boundary widen. The boundary's stiffness is the potential's.", "check_against_measurements": {"summary": "Fourteen pairs, eleven in Cu or Ni and one each in Al, Pt and Nb, were compared with tracer diffusion, Auger spectra, microanalysis and boundary energies (among them Divinski and co-workers' on Ag, Bi, Ge and Ni in Cu), whose methods can differ by 0.3 eV, and by 0.9 for Fe in Cu. The change between two solutes, which was tested only in Cu and Ni, was 0.28 eV off, against 0.46 for predicting no change (in Cu alone, 0.27 against 0.34), with 17 of 18 large changes in the right direction, and our values were on average 0.2 eV too strong, and up to 0.5, or 0.7 for Co in Nb, a metal that isn't offered because one of our boundaries in it is unsound. The measured values were about 0.6 of ours, so the error grows with the strength, and none stronger than −1.1 eV was checked outside Fe. In Fe, which isn't offered, ten pairs did worse than predicting no change (0.55 against 0.35). Six more pairs, whose measurements are probably only bounds, came out 0.2 to 0.7 eV stronger than those, and nothing checks a solute in Ag, the deepest site or the added volume. The clean boundaries' energies, which the reports print, failed a check against hot metals (0.92 J/m² in Cu, against 0.63).", "properties": {"free energy of segregation to the boundaries": {"bar": "missed, with an error in a change of 0.28 eV on the fourteen pairs that we picked after seeing the measurements and before calculating, which is just at the bar and beats the 0.46 of predicting no change, and of 0.47 eV, with 12 of 18 large changes in the right direction, under the rules as first written, where predicting no change gives 0.39", "least_change_taken_as_resolved": "0.55 eV"}}, "failed": {"a clean boundary's energy": "an error in a change of 0.60 in the logarithm, against a bar of 0.30 and 0.50 for predicting no change"}}, "limits": "Three ordered boundaries stand for a polycrystal's. The sites fill independently, so solutes neither attract nor repel one another, beyond their own images 7 to 10 Å away. Whether the solute would dissolve or precipitate isn't tested. A site is set aside if the boundary rebuilds around it and stays so without the solute. In the small cell one grain can slide about 1 Å towards a solute. Such sites are kept, and their number is rough. A solute with no preference comes out near −0.05 eV, since the sites that are counted can make several monolayers. A solute with spin starts from one state in each cell, and no lower one is sought. In test cells of non-magnetic metals, of which only Cu's had a grain boundary, other starts lowered none by more than 0.13 eV, except Co in Au (0.7 eV).", "values": [{"property": "volume that one dissolved atom adds", "value": 1.846, "unit": "Å³"}, {"property": "free energy of segregation to the boundaries", "value": -1.276, "unit": "eV"}, {"property": "segregation energy at the deepest site that was calculated", "value": -1.672, "unit": "eV"}], "free_energy_of_segregation_eV_by_kelvin": {"400": -1.346, "500": -1.298, "600": -1.256, "700": -1.216, "800": -1.178, "900": -1.142}, "report": "Ni is fcc here, with a = 3.478 Å and a bulk modulus of 220 GPa, and is ferromagnetic, with 0.80 µB an atom.\nIn the grain, S (in place of one Ni, 12 neighbours at 2.35–2.61 Å and the next at 3.32) changes the volume by +1.85 Å³, or +18% of one Ni atom's. The learned potential PET-OMat relaxed that cell, and r²SCAN relaxed it further.\nThe energy to move one S from the grain to each site, without vibrations, so that a negative one attracts it. The learned potential PET-OMat picked and first relaxed these sites, and r²SCAN in the DFT code relaxed them further wherever its forces asked for that. A site's number names a place in that clean boundary, and is the same for every solute in this metal. Its count can take in other sites that are nearly alike.\n  Σ5(210) tilt, clean 1.42 J/m² at 0 K:\n    -1.67 eV, counted as 7.4 sites/nm² (in place of one Ni, 0.3 Å from site 1, with like sites only 2.18 Å apart, 9 neighbours at 2.13–2.62 Å and the next at 3.13)\n    -1.62 eV, counted as 7.4 sites/nm² (in place of one Ni, 0.3 Å from site 1, with like sites only 2.18 Å apart, 9 neighbours at 2.13–2.63 Å and the next at 3.09)\n    -1.50 eV, counted as 7.4 sites/nm² (interstitial, 7 neighbours at 2.10–2.22 Å and the next at 2.63)\n  Σ9(221) tilt, clean 1.30 J/m² at 0 K:\n    -1.41 eV, counted as 11.0 sites/nm² (interstitial, with like sites only 2.46 Å apart, 8 neighbours at 2.05–2.28 Å and the next at 3.10)\n    -1.19 eV, counted as 11.0 sites/nm² (in place of one Ni, 0.1 Å from site 1, with like sites only 2.46 Å apart, 10 neighbours at 2.21–2.62 Å and the next at 3.35)\n    -0.98 eV, counted as 11.0 sites/nm² (in place of one Ni, 0.2 Å from site 2, with like sites only 2.46 Å apart, 10 neighbours at 2.22–2.75 Å and the next at 3.17)\n  Σ5(100) twist, clean 1.24 J/m² at 0 K:\n    -1.33 eV, counted as 26.4 sites/nm² (in place of one Ni, 0.4 Å from site 1, with like sites only 2.27 Å apart, 9 neighbours at 2.17–2.45 Å and the next at 3.13)\n    -1.28 eV, counted as 13.2 sites/nm² (interstitial, with like sites only 2.36 Å apart, 10 neighbours at 2.07–2.79 Å and the next at 3.63)\n    -0.86 eV, counted as 26.4 sites/nm² (interstitial, with like sites only 2.61 Å apart, 9 neighbours at 2.07–2.68 Å and the next at 3.18)\n    Sites set aside, since the metal stayed rebuilt in the potential once the solute was gone: 1.\nTo the three boundaries together, at 550 K and a quarter of a monolayer, the free energy of segregation is -1.28 eV. It would be -1.51 without the vibrations and thermal expansion, which are the learned potential's, on the structures that it relaxed.\nThe isotherm gives every solute a lone atom's energy, even on neighbouring sites. If only every second one could fill where like sites are marked as close, and no site but those listed, the free energy would be -1.19 eV.", "cells": [{"cell": "clean grain", "dft_version": "0.2.0", "k_mesh": [6, 6, 6], "energy_eV": -631290.782181443, "stress_GPa": [[-0.0694, 0.0, 0.0], [0.0, -0.0694, -0.0], [0.0, -0.0, -0.0694]], "total_site_moment_bohr_magnetons": 86.29, "start_made_by": "the ideal lattice", "start_angstrom": {"symbols": ["Ni", "Ni", "Ni", "Ni", "Ni", "Ni", "Ni", "Ni", "Ni", "Ni", "Ni", "Ni", "Ni", "Ni", "Ni", "Ni", "Ni", "Ni", "Ni", "Ni", "Ni", "Ni", "Ni", "Ni", "Ni", "Ni", "Ni", "Ni", "Ni", "Ni", "Ni", "Ni", "Ni", "Ni", "Ni", "Ni", "Ni", "Ni", "Ni", "Ni", "Ni", "Ni", "Ni", "Ni", "Ni", "Ni", "Ni", "Ni", "Ni", "Ni", "Ni", "Ni", "Ni", "Ni", "Ni", "Ni", "Ni", "Ni", "Ni", "Ni", "Ni", "Ni", "Ni", "Ni", "Ni", "Ni", "Ni", "Ni", "Ni", "Ni", "Ni", "Ni", "Ni", "Ni", "Ni", "Ni", "Ni", "Ni", "Ni", "Ni", "Ni", "Ni", "Ni", "Ni", "Ni", "Ni", "Ni", "Ni", "Ni", "Ni", "Ni", "Ni", "Ni", "Ni", "Ni", "Ni", "Ni", "Ni", "Ni", "Ni", "Ni", "Ni", "Ni", "Ni", "Ni", "Ni", "Ni", "Ni"], "cell": [[10.4352, 0.0, 0.0], [0.0, 10.4352, 0.0], [0.0, 0.0, 10.4352]], "positions": [[0.0, 0.0, 0.0], [0.0, 1.7392, 1.7392], [1.7392, 0.0, 1.7392], [1.7392, 1.7392, 0.0], [0.0, 0.0, 3.4784], [0.0, 1.7392, 5.2176], [1.7392, 0.0, 5.2176], [1.7392, 1.7392, 3.4784], [0.0, 0.0, 6.9568], [0.0, 1.7392, 8.696], [1.7392, 0.0, 8.696], [1.7392, 1.7392, 6.9568], [0.0, 3.4784, 0.0], [0.0, 5.2176, 1.7392], [1.7392, 3.4784, 1.7392], [1.7392, 5.2176, 0.0], [0.0, 3.4784, 3.4784], [0.0, 5.2176, 5.2176], [1.7392, 3.4784, 5.2176], [1.7392, 5.2176, 3.4784], [0.0, 3.4784, 6.9568], [0.0, 5.2176, 8.696], [1.7392, 3.4784, 8.696], [1.7392, 5.2176, 6.9568], [0.0, 6.9568, 0.0], [0.0, 8.696, 1.7392], [1.7392, 6.9568, 1.7392], [1.7392, 8.696, 0.0], [0.0, 6.9568, 3.4784], [0.0, 8.696, 5.2176], [1.7392, 6.9568, 5.2176], [1.7392, 8.696, 3.4784], [0.0, 6.9568, 6.9568], [0.0, 8.696, 8.696], [1.7392, 6.9568, 8.696], [1.7392, 8.696, 6.9568], [3.4784, 0.0, 0.0], [3.4784, 1.7392, 1.7392], [5.2176, 0.0, 1.7392], [5.2176, 1.7392, 0.0], [3.4784, 0.0, 3.4784], [3.4784, 1.7392, 5.2176], [5.2176, 0.0, 5.2176], [5.2176, 1.7392, 3.4784], [3.4784, 0.0, 6.9568], [3.4784, 1.7392, 8.696], [5.2176, 0.0, 8.696], [5.2176, 1.7392, 6.9568], [3.4784, 3.4784, 0.0], [3.4784, 5.2176, 1.7392], [5.2176, 3.4784, 1.7392], [5.2176, 5.2176, 0.0], [3.4784, 3.4784, 3.4784], [3.4784, 5.2176, 5.2176], [5.2176, 3.4784, 5.2176], [5.2176, 5.2176, 3.4784], [3.4784, 3.4784, 6.9568], [3.4784, 5.2176, 8.696], [5.2176, 3.4784, 8.696], [5.2176, 5.2176, 6.9568], [3.4784, 6.9568, 0.0], [3.4784, 8.696, 1.7392], [5.2176, 6.9568, 1.7392], [5.2176, 8.696, 0.0], [3.4784, 6.9568, 3.4784], [3.4784, 8.696, 5.2176], [5.2176, 6.9568, 5.2176], [5.2176, 8.696, 3.4784], [3.4784, 6.9568, 6.9568], [3.4784, 8.696, 8.696], [5.2176, 6.9568, 8.696], [5.2176, 8.696, 6.9568], [6.9568, 0.0, 0.0], [6.9568, 1.7392, 1.7392], [8.696, 0.0, 1.7392], [8.696, 1.7392, 0.0], [6.9568, 0.0, 3.4784], [6.9568, 1.7392, 5.2176], [8.696, 0.0, 5.2176], [8.696, 1.7392, 3.4784], [6.9568, 0.0, 6.9568], [6.9568, 1.7392, 8.696], [8.696, 0.0, 8.696], [8.696, 1.7392, 6.9568], [6.9568, 3.4784, 0.0], [6.9568, 5.2176, 1.7392], [8.696, 3.4784, 1.7392], [8.696, 5.2176, 0.0], [6.9568, 3.4784, 3.4784], [6.9568, 5.2176, 5.2176], [8.696, 3.4784, 5.2176], [8.696, 5.2176, 3.4784], [6.9568, 3.4784, 6.9568], [6.9568, 5.2176, 8.696], [8.696, 3.4784, 8.696], [8.696, 5.2176, 6.9568], [6.9568, 6.9568, 0.0], [6.9568, 8.696, 1.7392], [8.696, 6.9568, 1.7392], [8.696, 8.696, 0.0], [6.9568, 6.9568, 3.4784], [6.9568, 8.696, 5.2176], [8.696, 6.9568, 5.2176], [8.696, 8.696, 3.4784], [6.9568, 6.9568, 6.9568], [6.9568, 8.696, 8.696], [8.696, 6.9568, 8.696], [8.696, 8.696, 6.9568]]}, "relaxed_by_dft_angstrom": {"symbols": ["Ni", "Ni", "Ni", "Ni", "Ni", "Ni", "Ni", "Ni", "Ni", "Ni", "Ni", "Ni", "Ni", "Ni", "Ni", "Ni", "Ni", "Ni", "Ni", "Ni", "Ni", "Ni", "Ni", "Ni", "Ni", "Ni", "Ni", "Ni", "Ni", "Ni", "Ni", "Ni", "Ni", "Ni", "Ni", "Ni", "Ni", "Ni", "Ni", "Ni", "Ni", "Ni", "Ni", "Ni", "Ni", "Ni", "Ni", "Ni", "Ni", "Ni", "Ni", "Ni", "Ni", "Ni", "Ni", "Ni", "Ni", "Ni", "Ni", "Ni", "Ni", "Ni", "Ni", "Ni", "Ni", "Ni", "Ni", "Ni", "Ni", "Ni", "Ni", "Ni", "Ni", "Ni", "Ni", "Ni", "Ni", "Ni", "Ni", "Ni", "Ni", "Ni", "Ni", "Ni", "Ni", "Ni", "Ni", "Ni", "Ni", "Ni", "Ni", "Ni", "Ni", "Ni", "Ni", "Ni", "Ni", "Ni", "Ni", "Ni", "Ni", "Ni", "Ni", "Ni", "Ni", "Ni", "Ni", "Ni"], "cell": [[10.4352, 0.0, 0.0], [0.0, 10.4352, 0.0], [0.0, 0.0, 10.4352]], "positions": [[-0.0, -0.0, -0.0], [-0.0, 1.7392, 1.7392], [1.7392, -0.0, 1.7392], [1.7392, 1.7392, -0.0], [-0.0, -0.0, 3.4784], [-0.0, 1.7392, 5.2176], [1.7392, -0.0, 5.2176], [1.7392, 1.7392, 3.4784], [-0.0, -0.0, 6.9568], [-0.0, 1.7392, 8.696], [1.7392, -0.0, 8.696], [1.7392, 1.7392, 6.9568], [-0.0, 3.4784, -0.0], [-0.0, 5.2176, 1.7392], [1.7392, 3.4784, 1.7392], [1.7392, 5.2176, -0.0], [-0.0, 3.4784, 3.4784], [-0.0, 5.2176, 5.2176], [1.7392, 3.4784, 5.2176], [1.7392, 5.2176, 3.4784], [-0.0, 3.4784, 6.9568], [-0.0, 5.2176, 8.696], [1.7392, 3.4784, 8.696], [1.7392, 5.2176, 6.9568], [-0.0, 6.9568, -0.0], [-0.0, 8.696, 1.7392], [1.7392, 6.9568, 1.7392], [1.7392, 8.696, -0.0], [-0.0, 6.9568, 3.4784], [-0.0, 8.696, 5.2176], [1.7392, 6.9568, 5.2176], [1.7392, 8.696, 3.4784], [-0.0, 6.9568, 6.9568], [-0.0, 8.696, 8.696], [1.7392, 6.9568, 8.696], [1.7392, 8.696, 6.9568], [3.4784, -0.0, -0.0], [3.4784, 1.7392, 1.7392], [5.2176, -0.0, 1.7392], [5.2176, 1.7392, -0.0], [3.4784, -0.0, 3.4784], [3.4784, 1.7392, 5.2176], [5.2176, -0.0, 5.2176], [5.2176, 1.7392, 3.4784], [3.4784, -0.0, 6.9568], [3.4784, 1.7392, 8.696], [5.2176, -0.0, 8.696], [5.2176, 1.7392, 6.9568], [3.4784, 3.4784, -0.0], [3.4784, 5.2176, 1.7392], [5.2176, 3.4784, 1.7392], [5.2176, 5.2176, -0.0], [3.4784, 3.4784, 3.4784], [3.4784, 5.2176, 5.2176], [5.2176, 3.4784, 5.2176], [5.2176, 5.2176, 3.4784], [3.4784, 3.4784, 6.9568], [3.4784, 5.2176, 8.696], [5.2176, 3.4784, 8.696], [5.2176, 5.2176, 6.9568], [3.4784, 6.9568, -0.0], [3.4784, 8.696, 1.7392], [5.2176, 6.9568, 1.7392], [5.2176, 8.696, -0.0], [3.4784, 6.9568, 3.4784], [3.4784, 8.696, 5.2176], [5.2176, 6.9568, 5.2176], [5.2176, 8.696, 3.4784], [3.4784, 6.9568, 6.9568], [3.4784, 8.696, 8.696], [5.2176, 6.9568, 8.696], [5.2176, 8.696, 6.9568], [6.9568, -0.0, -0.0], [6.9568, 1.7392, 1.7392], [8.696, -0.0, 1.7392], [8.696, 1.7392, -0.0], [6.9568, -0.0, 3.4784], [6.9568, 1.7392, 5.2176], [8.696, -0.0, 5.2176], [8.696, 1.7392, 3.4784], [6.9568, -0.0, 6.9568], [6.9568, 1.7392, 8.696], [8.696, -0.0, 8.696], [8.696, 1.7392, 6.9568], [6.9568, 3.4784, -0.0], [6.9568, 5.2176, 1.7392], [8.696, 3.4784, 1.7392], [8.696, 5.2176, -0.0], [6.9568, 3.4784, 3.4784], [6.9568, 5.2176, 5.2176], [8.696, 3.4784, 5.2176], [8.696, 5.2176, 3.4784], [6.9568, 3.4784, 6.9568], [6.9568, 5.2176, 8.696], [8.696, 3.4784, 8.696], [8.696, 5.2176, 6.9568], [6.9568, 6.9568, -0.0], [6.9568, 8.696, 1.7392], [8.696, 6.9568, 1.7392], [8.696, 8.696, -0.0], [6.9568, 6.9568, 3.4784], [6.9568, 8.696, 5.2176], [8.696, 6.9568, 5.2176], [8.696, 8.696, 3.4784], [6.9568, 6.9568, 6.9568], [6.9568, 8.696, 8.696], [8.696, 6.9568, 8.696], [8.696, 8.696, 6.9568]]}}, {"cell": "grain with one S", "site": "in place of one Ni, 12 neighbours at 2.35–2.61 Å and the next at 3.32", "energy_from_the_grain_eV": 0.0, "dft_version": "0.2.0", "k_mesh": [6, 6, 6], "energy_eV": -626350.7362168131, "stress_GPa": [[-0.4076, -0.0, -0.0], [-0.0, -0.4076, -0.0], [-0.0, -0.0, -0.4664]], "total_site_moment_bohr_magnetons": 84.48, "start_made_by": "relaxation in the learned potential PET-OMat", "start_angstrom": {"symbols": ["S", "Ni", "Ni", "Ni", "Ni", "Ni", "Ni", "Ni", "Ni", "Ni", "Ni", "Ni", "Ni", "Ni", "Ni", "Ni", "Ni", "Ni", "Ni", "Ni", "Ni", "Ni", "Ni", "Ni", "Ni", "Ni", "Ni", "Ni", "Ni", "Ni", "Ni", "Ni", "Ni", "Ni", "Ni", "Ni", "Ni", "Ni", "Ni", "Ni", "Ni", "Ni", "Ni", "Ni", "Ni", "Ni", "Ni", "Ni", "Ni", "Ni", "Ni", "Ni", "Ni", "Ni", "Ni", "Ni", "Ni", "Ni", "Ni", "Ni", "Ni", "Ni", "Ni", "Ni", "Ni", "Ni", "Ni", "Ni", "Ni", "Ni", "Ni", "Ni", "Ni", "Ni", "Ni", "Ni", "Ni", "Ni", "Ni", "Ni", "Ni", "Ni", "Ni", "Ni", "Ni", "Ni", "Ni", "Ni", "Ni", "Ni", "Ni", "Ni", "Ni", "Ni", "Ni", "Ni", "Ni", "Ni", "Ni", "Ni", "Ni", "Ni", "Ni", "Ni", "Ni", "Ni", "Ni", "Ni"], "cell": [[10.4352, 0.0, 0.0], [0.0, 10.4352, 0.0], [0.0, 0.0, 10.4352]], "positions": [[0.001145, 0.002504, -0.23642], [0.001145, 1.746656, 1.762064], [1.745297, 0.002504, 1.762064], [1.73783, 1.739189, 0.019326], [0.001145, 0.002504, 3.490243], [0.001145, 1.746876, 5.222581], [1.745517, 0.002504, 5.222581], [1.742095, 1.743454, 3.487164], [0.001145, 0.002504, 6.933423], [0.001145, 1.752224, 8.693015], [1.750865, 0.002504, 8.693015], [1.743838, 1.745197, 6.958134], [0.001145, 3.492664, 0.014243], [0.001145, 5.220104, 1.751161], [1.741889, 3.481039, 1.747697], [1.74353, 5.220104, 0.0084], [0.001145, 3.485582, 3.488874], [0.001145, 5.220104, 5.218334], [1.74307, 3.483015, 5.22533], [1.744363, 5.220104, 3.485312], [0.001145, 3.486298, 6.959127], [0.001145, 5.220104, 8.702532], [1.74019, 3.48122, 8.704185], [1.740941, 5.220104, 6.964932], [0.001145, 6.947544, 0.014243], [0.001145, 8.693553, 1.762064], [1.741889, 6.95917, 1.747697], [1.73783, 8.701019, 0.019326], [0.001145, 6.954626, 3.488874], [0.001145, 8.693332, 5.222581], [1.74307, 6.957193, 5.22533], [1.742095, 8.696755, 3.487164], [0.001145, 6.953911, 6.959127], [0.001145, 8.687984, 8.693015], [1.74019, 6.958989, 8.704185], [1.743838, 8.695012, 6.958134], [3.491305, 0.002504, 0.014243], [3.479679, 1.743248, 1.747697], [5.218745, 0.002504, 1.751161], [5.218745, 1.744889, 0.0084], [3.484223, 0.002504, 3.488874], [3.481656, 1.74443, 5.22533], [5.218745, 0.002504, 5.218334], [5.218745, 1.745722, 3.485312], [3.484938, 0.002504, 6.959127], [3.47986, 1.741549, 8.704185], [5.218745, 0.002504, 8.702532], [5.218745, 1.742301, 6.964932], [3.480609, 3.481969, 0.007547], [3.480431, 5.220104, 1.747693], [5.218745, 3.48179, 1.747693], [5.218745, 5.220104, 0.006932], [3.480522, 3.481881, 3.486249], [3.480845, 5.220104, 5.226246], [5.218745, 3.482204, 5.226246], [5.218745, 5.220104, 3.486545], [3.480403, 3.481762, 6.965543], [3.478938, 5.220104, 8.703343], [5.218745, 3.480297, 8.703343], [5.218745, 5.220104, 6.966076], [3.480609, 6.95824, 0.007547], [3.479679, 8.696961, 1.747697], [5.218745, 6.958418, 1.747693], [5.218745, 8.695319, 0.0084], [3.480522, 6.958328, 3.486249], [3.481656, 8.695779, 5.22533], [5.218745, 6.958004, 5.226246], [5.218745, 8.694486, 3.485312], [3.480403, 6.958446, 6.965543], [3.47986, 8.698659, 8.704185], [5.218745, 6.959911, 8.703343], [5.218745, 8.697908, 6.964932], [6.946185, 0.002504, 0.014243], [6.957811, 1.743248, 1.747697], [8.692194, 0.002504, 1.762064], [8.69966, 1.739189, 0.019326], [6.953267, 0.002504, 3.488874], [6.955834, 1.74443, 5.22533], [8.691973, 0.002504, 5.222581], [8.695396, 1.743454, 3.487164], [6.952552, 0.002504, 6.959127], [6.95763, 1.741549, 8.704185], [8.686625, 0.002504, 8.693015], [8.693653, 1.745197, 6.958134], [6.956881, 3.481969, 0.007547], [6.957059, 5.220104, 1.747693], [8.695601, 3.481039, 1.747697], [8.69396, 5.220104, 0.0084], [6.956968, 3.481881, 3.486249], [6.956645, 5.220104, 5.226246], [8.69442, 3.483015, 5.22533], [8.693127, 5.220104, 3.485312], [6.957087, 3.481762, 6.965543], [6.958552, 5.220104, 8.703343], [8.6973, 3.48122, 8.704185], [8.696549, 5.220104, 6.964932], [6.956881, 6.95824, 0.007547], [6.957811, 8.696961, 1.747697], [8.695601, 6.95917, 1.747697], [8.69966, 8.701019, 0.019326], [6.956968, 6.958328, 3.486249], [6.955834, 8.695779, 5.22533], [8.69442, 6.957193, 5.22533], [8.695396, 8.696755, 3.487164], [6.957087, 6.958446, 6.965543], [6.95763, 8.698659, 8.704185], [8.6973, 6.958989, 8.704185], [8.693653, 8.695012, 6.958134]]}, "relaxed_by_dft_angstrom": {"symbols": ["S", "Ni", "Ni", "Ni", "Ni", "Ni", "Ni", "Ni", "Ni", "Ni", "Ni", "Ni", "Ni", "Ni", "Ni", "Ni", "Ni", "Ni", "Ni", "Ni", "Ni", "Ni", "Ni", "Ni", "Ni", "Ni", "Ni", "Ni", "Ni", "Ni", "Ni", "Ni", "Ni", "Ni", "Ni", "Ni", "Ni", "Ni", "Ni", "Ni", "Ni", "Ni", "Ni", "Ni", "Ni", "Ni", "Ni", "Ni", "Ni", "Ni", "Ni", "Ni", "Ni", "Ni", "Ni", "Ni", "Ni", "Ni", "Ni", "Ni", "Ni", "Ni", "Ni", "Ni", "Ni", "Ni", "Ni", "Ni", "Ni", "Ni", "Ni", "Ni", "Ni", "Ni", "Ni", "Ni", "Ni", "Ni", "Ni", "Ni", "Ni", "Ni", "Ni", "Ni", "Ni", "Ni", "Ni", "Ni", "Ni", "Ni", "Ni", "Ni", "Ni", "Ni", "Ni", "Ni", "Ni", "Ni", "Ni", "Ni", "Ni", "Ni", "Ni", "Ni", "Ni", "Ni", "Ni", "Ni"], "cell": [[10.4352, 0.0, 0.0], [0.0, 10.4352, 0.0], [0.0, 0.0, 10.4352]], "positions": [[0.001145, 0.002504, -0.176019], [0.001145, 1.752541, 1.761795], [1.751182, 0.002504, 1.761795], [1.748637, 1.749996, 0.016252], [0.001145, 0.002504, 3.491149], [0.001145, 1.745507, 5.224264], [1.744148, 0.002504, 5.224264], [1.741606, 1.742965, 3.485973], [0.001145, 0.002504, 6.938254], [0.001145, 1.755507, 8.690421], [1.754147, 0.002504, 8.690421], [1.744456, 1.745815, 6.958752], [0.001145, 3.49304, 0.013243], [0.001145, 5.220104, 1.750292], [1.742896, 3.48258, 1.748284], [1.743436, 5.220104, 0.007607], [0.001145, 3.48713, 3.49079], [0.001145, 5.220104, 5.220071], [1.743948, 3.481629, 5.225099], [1.744943, 5.220104, 3.486235], [0.001145, 3.48687, 6.957018], [0.001145, 5.220104, 8.701473], [1.741243, 3.482539, 8.70112], [1.742677, 5.220104, 6.964555], [0.001145, 6.947168, 0.013243], [0.001145, 8.687667, 1.761795], [1.742896, 6.957628, 1.748284], [1.748637, 8.690212, 0.016252], [0.001145, 6.953079, 3.49079], [0.001145, 8.694701, 5.224264], [1.743948, 6.958579, 5.225099], [1.741606, 8.697243, 3.485973], [0.001145, 6.953339, 6.957018], [0.001145, 8.684702, 8.690421], [1.741243, 6.95767, 8.70112], [1.744456, 8.694394, 6.958752], [3.491681, 0.002504, 0.013243], [3.481221, 1.744255, 1.748284], [5.218745, 0.002504, 1.750292], [5.218745, 1.744795, 0.007607], [3.485771, 0.002504, 3.49079], [3.48027, 1.745307, 5.225099], [5.218745, 0.002504, 5.220071], [5.218745, 1.746302, 3.486235], [3.485511, 0.002504, 6.957018], [3.48118, 1.742602, 8.70112], [5.218745, 0.002504, 8.701473], [5.218745, 1.744037, 6.964555], [3.483892, 3.485251, 0.006688], [3.480171, 5.220104, 1.749741], [5.218745, 3.48153, 1.749741], [5.218745, 5.220104, 0.006641], [3.480443, 3.481803, 3.486894], [3.48032, 5.220104, 5.225141], [5.218745, 3.48168, 5.225141], [5.218745, 5.220104, 3.485662], [3.4815, 3.482859, 6.963521], [3.478982, 5.220104, 8.700718], [5.218745, 3.480341, 8.700718], [5.218745, 5.220104, 6.963904], [3.483892, 6.954958, 0.006688], [3.481221, 8.695953, 1.748284], [5.218745, 6.958678, 1.749741], [5.218745, 8.695413, 0.007607], [3.480443, 6.958406, 3.486894], [3.48027, 8.694901, 5.225099], [5.218745, 6.958529, 5.225141], [5.218745, 8.693906, 3.486235], [3.4815, 6.957349, 6.963521], [3.48118, 8.697606, 8.70112], [5.218745, 6.959867, 8.700718], [5.218745, 8.696172, 6.964555], [6.945809, 0.002504, 0.013243], [6.956269, 1.744255, 1.748284], [8.686308, 0.002504, 1.761795], [8.688853, 1.749996, 0.016252], [6.95172, 0.002504, 3.49079], [6.95722, 1.745307, 5.225099], [8.693342, 0.002504, 5.224264], [8.695884, 1.742965, 3.485973], [6.95198, 0.002504, 6.957018], [6.95631, 1.742602, 8.70112], [8.683343, 0.002504, 8.690421], [8.693034, 1.745815, 6.958752], [6.953599, 3.485251, 0.006688], [6.957319, 5.220104, 1.749741], [8.694594, 3.48258, 1.748284], [8.694054, 5.220104, 0.007607], [6.957047, 3.481803, 3.486894], [6.95717, 5.220104, 5.225141], [8.693542, 3.481629, 5.225099], [8.692547, 5.220104, 3.486235], [6.95599, 3.482859, 6.963521], [6.958508, 5.220104, 8.700718], [8.696247, 3.482539, 8.70112], [8.694813, 5.220104, 6.964555], [6.953599, 6.954958, 0.006688], [6.956269, 8.695953, 1.748284], [8.694594, 6.957628, 1.748284], [8.688853, 8.690212, 0.016252], [6.957047, 6.958406, 3.486894], [6.95722, 8.694901, 5.225099], [8.693542, 6.958579, 5.225099], [8.695884, 8.697243, 3.485973], [6.95599, 6.957349, 6.963521], [6.95631, 8.697606, 8.70112], [8.696247, 6.95767, 8.70112], [8.693034, 8.694394, 6.958752]]}}, {"cell": "clean Σ5(210) tilt boundary", "dft_version": "0.2.0", "k_mesh": [5, 4, 2], "energy_eV": -514375.4687607335, "stress_GPa": [[2.1371, 0.0001, -0.1348], [0.0001, 3.2277, -0.0637], [-0.1348, -0.0637, -0.5934]], "total_site_moment_bohr_magnetons": 72.12, "start_made_by": "relaxation in the learned potential PET-OMat", "start_angstrom": {"symbols": ["Ni", "Ni", "Ni", "Ni", "Ni", "Ni", "Ni", "Ni", "Ni", "Ni", "Ni", "Ni", "Ni", "Ni", "Ni", "Ni", "Ni", "Ni", "Ni", "Ni", "Ni", "Ni", "Ni", "Ni", "Ni", "Ni", "Ni", "Ni", "Ni", "Ni", "Ni", "Ni", "Ni", "Ni", "Ni", "Ni", "Ni", "Ni", "Ni", "Ni", "Ni", "Ni", "Ni", "Ni", "Ni", "Ni", "Ni", "Ni", "Ni", "Ni", "Ni", "Ni", "Ni", "Ni", "Ni", "Ni", "Ni", "Ni", "Ni", "Ni", "Ni", "Ni", "Ni", "Ni", "Ni", "Ni", "Ni", "Ni", "Ni", "Ni", "Ni", "Ni", "Ni", "Ni", "Ni", "Ni", "Ni", "Ni", "Ni", "Ni", "Ni", "Ni", "Ni", "Ni", "Ni", "Ni", "Ni", "Ni"], "cell": [[6.9568, 0.0, 0.0], [0.0, 7.777939, -0.0], [-0.028987, 1.490772, 17.769768]], "positions": [[1.725689, 1.976491, 14.00694], [3.465594, 3.524766, 14.529342], [1.725414, 5.067471, 15.390601], [1.724205, 2.766764, 16.230009], [3.46329, 4.294978, 16.908952], [6.940482, 1.99427, 17.748361], [1.750888, 2.046204, 0.839851], [3.490792, 3.594479, 1.362253], [3.485547, 1.214253, 2.464736], [1.741833, 2.018969, 4.109696], [1.741341, 7.460923, 3.548519], [6.948535, 8.245686, 12.904457], [1.735941, 1.999016, 11.820674], [3.474649, 3.552001, 11.259497], [3.475516, 1.204352, 10.425096], [1.737266, 2.798121, 9.601908], [1.737673, 8.230225, 8.861344], [3.477462, 2.002513, 8.084547], [1.73902, 3.568457, 7.284646], [1.739609, 1.229714, 6.507849], [3.479215, 2.772849, 5.767285], [3.480165, 0.477648, 4.944097], [3.464889, 5.86546, 14.00694], [5.204794, 7.413736, 14.529342], [3.464614, 8.956441, 15.390601], [3.463405, 6.655733, 16.230009], [5.20249, 8.183947, 16.908952], [1.722882, 5.88324, 17.748361], [3.490088, 5.935173, 0.839851], [5.229992, 7.483448, 1.362253], [5.224747, 5.103223, 2.464736], [3.481033, 5.907939, 4.109696], [3.480541, 3.571954, 3.548519], [1.730935, 4.356716, 12.904457], [3.475141, 5.887986, 11.820674], [5.213849, 7.44097, 11.259497], [5.214716, 5.093322, 10.425096], [3.476466, 6.68709, 9.601908], [3.476873, 4.341256, 8.861344], [5.216662, 5.891482, 8.084547], [3.47822, 7.457426, 7.284646], [3.478809, 5.118683, 6.507849], [5.218415, 6.661819, 5.767285], [5.219365, 4.366617, 4.944097], [5.204089, 1.976491, 14.00694], [6.943994, 3.524766, 14.529342], [5.203814, 5.067471, 15.390601], [5.202605, 2.766764, 16.230009], [6.94169, 4.294978, 16.908952], [3.462082, 1.99427, 17.748361], [5.229288, 2.046204, 0.839851], [6.969192, 3.594479, 1.362253], [6.963947, 1.214253, 2.464736], [5.220233, 2.018969, 4.109696], [5.219741, 7.460923, 3.548519], [3.470135, 8.245686, 12.904457], [5.214341, 1.999016, 11.820674], [6.953049, 3.552001, 11.259497], [6.953916, 1.204352, 10.425096], [5.215666, 2.798121, 9.601908], [5.216073, 8.230225, 8.861344], [6.955862, 2.002513, 8.084547], [5.21742, 3.568457, 7.284646], [5.218009, 1.229714, 6.507849], [6.957615, 2.772849, 5.767285], [6.958565, 0.477648, 4.944097], [6.943289, 5.86546, 14.00694], [1.726394, 7.413736, 14.529342], [6.943014, 8.956441, 15.390601], [6.941805, 6.655733, 16.230009], [1.72409, 8.183947, 16.908952], [5.201282, 5.88324, 17.748361], [6.968488, 5.935173, 0.839851], [1.751592, 7.483448, 1.362253], [1.746347, 5.103223, 2.464736], [6.959433, 5.907939, 4.109696], [6.958941, 3.571954, 3.548519], [5.209335, 4.356716, 12.904457], [6.953541, 5.887986, 11.820674], [1.735449, 7.44097, 11.259497], [1.736316, 5.093322, 10.425096], [6.954866, 6.68709, 9.601908], [6.955273, 4.341256, 8.861344], [1.738262, 5.891482, 8.084547], [6.95662, 7.457426, 7.284646], [6.957209, 5.118683, 6.507849], [1.740015, 6.661819, 5.767285], [1.740965, 4.366617, 4.944097]]}, "relaxed_by_dft_angstrom": {"symbols": ["Ni", "Ni", "Ni", "Ni", "Ni", "Ni", "Ni", "Ni", "Ni", "Ni", "Ni", "Ni", "Ni", "Ni", "Ni", "Ni", "Ni", "Ni", "Ni", "Ni", "Ni", "Ni", "Ni", "Ni", "Ni", "Ni", "Ni", "Ni", "Ni", "Ni", "Ni", "Ni", "Ni", "Ni", "Ni", "Ni", "Ni", "Ni", "Ni", "Ni", "Ni", "Ni", "Ni", "Ni", "Ni", "Ni", "Ni", "Ni", "Ni", "Ni", "Ni", "Ni", "Ni", "Ni", "Ni", "Ni", "Ni", "Ni", "Ni", "Ni", "Ni", "Ni", "Ni", "Ni", "Ni", "Ni", "Ni", "Ni", "Ni", "Ni", "Ni", "Ni", "Ni", "Ni", "Ni", "Ni", "Ni", "Ni", "Ni", "Ni", "Ni", "Ni", "Ni", "Ni", "Ni", "Ni", "Ni", "Ni"], "cell": [[6.9568, 0.0, 0.0], [0.0, 7.777939, 0.0], [-0.028987, 1.490772, 17.769768]], "positions": [[1.725985, 1.972552, 14.000252], [3.465675, 3.532944, 14.53777], [1.725301, 5.07047, 15.395501], [1.724402, 2.764962, 16.223142], [3.463093, 4.296779, 16.915819], [6.940594, 1.991271, 17.74346], [1.750807, 2.038026, 0.831423], [3.490496, 3.598417, 1.368941], [3.485881, 1.221099, 2.466996], [1.742325, 2.009432, 4.12137], [1.741879, 7.462393, 3.549347], [6.948201, 8.238841, 12.902197], [1.735403, 1.997546, 11.819846], [3.474157, 3.561537, 11.247823], [3.475233, 1.210341, 10.416541], [1.736974, 2.797215, 9.600503], [1.737571, 8.229402, 8.856808], [3.477402, 2.004237, 8.085435], [1.739079, 3.566733, 7.283758], [1.739711, 1.230537, 6.512385], [3.479508, 2.773755, 5.76869], [3.480449, 0.471659, 4.952652], [3.465185, 5.861522, 14.000252], [5.204875, 7.421913, 14.53777], [3.464501, 8.95944, 15.395501], [3.463602, 6.653932, 16.223142], [5.202293, 8.185749, 16.915819], [1.722994, 5.880241, 17.74346], [3.490007, 5.926995, 0.831423], [5.229696, 7.487387, 1.368941], [5.225081, 5.110068, 2.466996], [3.481525, 5.898402, 4.12137], [3.481079, 3.573424, 3.549347], [1.730601, 4.349871, 12.902197], [3.474603, 5.886515, 11.819846], [5.213357, 7.450507, 11.247823], [5.214433, 5.09931, 10.416541], [3.476174, 6.686184, 9.600503], [3.476771, 4.340433, 8.856808], [5.216602, 5.893207, 8.085435], [3.478279, 7.455702, 7.283758], [3.478911, 5.119506, 6.512385], [5.218708, 6.662724, 5.76869], [5.219649, 4.360629, 4.952652], [5.204385, 1.972552, 14.000252], [6.944075, 3.532944, 14.53777], [5.203701, 5.07047, 15.395501], [5.202802, 2.764962, 16.223142], [6.941493, 4.296779, 16.915819], [3.462194, 1.991271, 17.74346], [5.229207, 2.038026, 0.831423], [6.968896, 3.598417, 1.368941], [6.964281, 1.221099, 2.466996], [5.220725, 2.009432, 4.12137], [5.220279, 7.462393, 3.549347], [3.469801, 8.238841, 12.902197], [5.213803, 1.997546, 11.819846], [6.952557, 3.561537, 11.247823], [6.953633, 1.210341, 10.416541], [5.215374, 2.797215, 9.600503], [5.215971, 8.229402, 8.856808], [6.955802, 2.004237, 8.085435], [5.217479, 3.566733, 7.283758], [5.218111, 1.230537, 6.512385], [6.957908, 2.773755, 5.76869], [6.958849, 0.471659, 4.952652], [6.943585, 5.861522, 14.000252], [1.726475, 7.421913, 14.53777], [6.942901, 8.95944, 15.395501], [6.942002, 6.653932, 16.223142], [1.723893, 8.185749, 16.915819], [5.201394, 5.880241, 17.74346], [6.968407, 5.926995, 0.831423], [1.751296, 7.487387, 1.368941], [1.746681, 5.110068, 2.466996], [6.959925, 5.898402, 4.12137], [6.959479, 3.573424, 3.549347], [5.209001, 4.349871, 12.902197], [6.953003, 5.886515, 11.819846], [1.734957, 7.450507, 11.247823], [1.736033, 5.09931, 10.416541], [6.954574, 6.686184, 9.600503], [6.955171, 4.340433, 8.856808], [1.738202, 5.893207, 8.085435], [6.956679, 7.455702, 7.283758], [6.957311, 5.119506, 6.512385], [1.740308, 6.662724, 5.76869], [1.741249, 4.360629, 4.952652]]}}, {"cell": "Σ5(210) tilt boundary with one S", "site": "in place of one Ni, 0.3 Å from site 1, with like sites only 2.18 Å apart, 9 neighbours at 2.13–2.62 Å and the next at 3.13", "energy_from_the_grain_eV": -1.672, "dft_version": "0.2.0", "k_mesh": [5, 4, 2], "energy_eV": -509437.09047466447, "stress_GPa": [[1.9347, 0.0017, -0.132], [0.0017, 2.9312, 0.3098], [-0.132, 0.3098, 0.2068]], "total_site_moment_bohr_magnetons": 69.62, "start_made_by": "relaxation in the learned potential PET-OMat", "start_angstrom": {"symbols": ["Ni", "Ni", "Ni", "Ni", "Ni", "Ni", "Ni", "Ni", "Ni", "Ni", "Ni", "Ni", "Ni", "Ni", "Ni", "Ni", "Ni", "Ni", "Ni", "Ni", "Ni", "Ni", "Ni", "Ni", "Ni", "Ni", "Ni", "Ni", "Ni", "Ni", "Ni", "Ni", "Ni", "Ni", "Ni", "Ni", "Ni", "Ni", "Ni", "Ni", "Ni", "Ni", "Ni", "Ni", "Ni", "Ni", "Ni", "Ni", "Ni", "Ni", "Ni", "S", "Ni", "Ni", "Ni", "Ni", "Ni", "Ni", "Ni", "Ni", "Ni", "Ni", "Ni", "Ni", "Ni", "Ni", "Ni", "Ni", "Ni", "Ni", "Ni", "Ni", "Ni", "Ni", "Ni", "Ni", "Ni", "Ni", "Ni", "Ni", "Ni", "Ni", "Ni", "Ni", "Ni", "Ni", "Ni", "Ni"], "cell": [[6.9568, 0.0, 0.0], [0.0, 7.777939, 0.0], [-0.028987, 1.490772, 17.769768]], "positions": [[1.726805, 2.088179, 14.016793], [3.466039, 3.635387, 14.56527], [1.721172, 5.174125, 15.400974], [1.718943, 2.885751, 16.277613], [3.464354, 4.418809, 16.918818], [6.940418, 2.064546, 17.77319], [1.586173, 2.201594, 1.089483], [3.489815, 3.650566, 1.344716], [3.48559, 1.21387, 2.481894], [1.735086, 1.907415, 4.101367], [1.781522, 7.343356, 3.551002], [6.949229, 8.276493, 12.913275], [1.733726, 1.963366, 11.827792], [3.474791, 3.525223, 11.262244], [3.475405, 1.170088, 10.41739], [1.736091, 2.745179, 9.597911], [1.737567, 8.173184, 8.854278], [3.477497, 1.941015, 8.074575], [1.729968, 3.492278, 7.261969], [1.732196, 1.157053, 6.500208], [3.479368, 2.696117, 5.753923], [3.480106, 0.392501, 4.964823], [3.46499, 5.959673, 13.999529], [5.200374, 7.529527, 14.556413], [3.464786, 9.084973, 15.424369], [3.464512, 6.766189, 16.219218], [5.19179, 8.304704, 16.9289], [1.719805, 5.991943, 17.747657], [3.489812, 6.01067, 0.821572], [5.184209, 7.586754, 1.364279], [5.133098, 5.113646, 2.488768], [3.480803, 5.790352, 4.185504], [3.480814, 3.474389, 3.530687], [1.729293, 4.381491, 12.910268], [3.474505, 5.850612, 11.819365], [5.214783, 7.417555, 11.262315], [5.213078, 5.054537, 10.417074], [3.47623, 6.63648, 9.602953], [3.476909, 4.276614, 8.853878], [5.214855, 5.823112, 8.086113], [3.478295, 7.381378, 7.28369], [3.47878, 5.02581, 6.50899], [5.220453, 6.568422, 5.773516], [5.257514, 4.254935, 4.906425], [5.203044, 2.088147, 14.016255], [6.944292, 3.638042, 14.576299], [5.208538, 5.174132, 15.400831], [5.208457, 2.884937, 16.276936], [6.941343, 4.404185, 16.960741], [3.461688, 2.184525, 17.79261], [5.390657, 2.20063, 1.085719], [6.970272, 3.876546, 1.202206], [6.96304, 0.927663, 2.562909], [5.227585, 1.907757, 4.101849], [5.17959, 7.344471, 3.550823], [3.47014, 8.277439, 12.911422], [5.215292, 1.962847, 11.827391], [6.952853, 3.526065, 11.257253], [6.95406, 1.171179, 10.412197], [5.216392, 2.745236, 9.597815], [5.216215, 8.173164, 8.854436], [6.955992, 1.94541, 8.061192], [5.226569, 3.492251, 7.261949], [5.225642, 1.157055, 6.500025], [6.95826, 2.704666, 5.679084], [6.958761, 0.358702, 4.963062], [6.943601, 5.964996, 13.997438], [1.73188, 7.529657, 14.556579], [6.942853, 9.079181, 15.41282], [6.94216, 6.793039, 16.205647], [1.735364, 8.305351, 16.928067], [5.206185, 5.990773, 17.749854], [6.966706, 6.04017, 0.942474], [1.793647, 7.586329, 1.364603], [1.835821, 5.111506, 2.486627], [6.959465, 5.800817, 4.10078], [6.958754, 3.414142, 3.252946], [5.211681, 4.381511, 12.91021], [6.953022, 5.847529, 11.817748], [1.734491, 7.417592, 11.262127], [1.737973, 5.054175, 10.417246], [6.954657, 6.635158, 9.603732], [6.955271, 4.28062, 8.853532], [1.739913, 5.822941, 8.086172], [6.956521, 7.379838, 7.288591], [6.957141, 5.037011, 6.500748], [1.738295, 6.568239, 5.773779], [1.702589, 4.254867, 4.906144]]}, "relaxed_by_dft_angstrom": {"symbols": ["Ni", "Ni", "Ni", "Ni", "Ni", "Ni", "Ni", "Ni", "Ni", "Ni", "Ni", "Ni", "Ni", "Ni", "Ni", "Ni", "Ni", "Ni", "Ni", "Ni", "Ni", "Ni", "Ni", "Ni", "Ni", "Ni", "Ni", "Ni", "Ni", "Ni", "Ni", "Ni", "Ni", "Ni", "Ni", "Ni", "Ni", "Ni", "Ni", "Ni", "Ni", "Ni", "Ni", "Ni", "Ni", "Ni", "Ni", "Ni", "Ni", "Ni", "Ni", "S", "Ni", "Ni", "Ni", "Ni", "Ni", "Ni", "Ni", "Ni", "Ni", "Ni", "Ni", "Ni", "Ni", "Ni", "Ni", "Ni", "Ni", "Ni", "Ni", "Ni", "Ni", "Ni", "Ni", "Ni", "Ni", "Ni", "Ni", "Ni", "Ni", "Ni", "Ni", "Ni", "Ni", "Ni", "Ni", "Ni"], "cell": [[6.9568, 0.0, 0.0], [0.0, 7.777939, 0.0], [-0.028987, 1.490772, 17.769768]], "positions": [[1.724088, 2.059952, 14.012974], [3.465865, 3.605696, 14.559928], [1.726337, 5.147197, 15.398439], [1.720428, 2.859378, 16.260797], [3.463593, 4.389023, 16.927017], [6.940184, 2.039217, 17.769091], [1.672824, 2.133343, 0.987416], [3.490406, 3.660837, 1.367631], [3.48621, 1.208641, 2.485871], [1.743219, 1.950191, 4.112411], [1.77194, 7.392942, 3.568492], [6.948713, 8.263448, 12.910488], [1.733247, 1.96738, 11.824908], [3.474104, 3.529838, 11.26214], [3.475154, 1.172911, 10.420451], [1.73587, 2.751244, 9.599323], [1.737324, 8.182134, 8.858564], [3.477405, 1.953022, 8.07958], [1.732514, 3.508472, 7.270015], [1.732148, 1.174526, 6.506456], [3.479331, 2.715808, 5.764322], [3.480257, 0.416615, 4.972132], [3.465287, 5.934432, 14.001439], [5.199833, 7.498893, 14.553349], [3.464522, 9.054556, 15.416413], [3.464044, 6.742655, 16.222856], [5.194344, 8.284168, 16.921698], [1.726551, 5.966435, 17.74808], [3.489526, 5.989898, 0.814002], [5.19486, 7.543495, 1.37438], [5.124354, 5.166985, 2.502126], [3.48133, 5.830069, 4.174556], [3.480913, 3.509117, 3.546719], [1.727223, 4.369045, 12.910815], [3.474473, 5.852883, 11.821515], [5.21266, 7.421658, 11.264026], [5.213204, 5.058679, 10.419078], [3.47619, 6.64088, 9.604221], [3.476692, 4.286841, 8.856156], [5.214938, 5.836108, 8.087591], [3.478235, 7.39898, 7.287693], [3.478731, 5.050713, 6.511369], [5.223251, 6.593554, 5.779393], [5.24948, 4.286604, 4.919092], [5.206154, 2.059788, 14.012831], [6.944021, 3.614466, 14.57652], [5.203098, 5.147405, 15.398796], [5.206535, 2.859084, 16.260558], [6.941365, 4.369497, 16.9529], [3.461607, 2.124757, 17.783638], [5.305094, 2.13256, 0.986041], [6.971108, 3.832277, 1.213472], [6.963535, 0.980049, 2.548373], [5.219688, 1.950542, 4.113121], [5.190505, 7.394536, 3.568536], [3.470099, 8.268775, 12.911771], [5.215517, 1.967423, 11.824831], [6.952561, 3.53146, 11.256385], [6.953564, 1.173407, 10.414493], [5.216462, 2.751254, 9.5993], [5.216194, 8.182176, 8.858539], [6.955875, 1.958293, 8.066312], [5.22395, 3.508407, 7.269965], [5.225743, 1.17464, 6.506409], [6.958321, 2.73011, 5.689913], [6.958962, 0.403661, 4.961159], [6.94358, 5.939642, 14.000509], [1.731878, 7.498869, 14.553531], [6.942828, 9.048866, 15.405621], [6.942142, 6.761731, 16.2065], [1.732121, 8.284638, 16.921519], [5.198877, 5.966328, 17.750159], [6.968161, 6.020088, 0.89301], [1.784277, 7.544332, 1.374731], [1.845099, 5.165435, 2.499262], [6.959474, 5.843215, 4.11893], [6.959278, 3.455609, 3.304978], [5.213176, 4.369075, 12.910811], [6.952864, 5.852559, 11.819434], [1.735678, 7.421659, 11.263951], [1.737086, 5.058721, 10.419082], [6.954508, 6.639383, 9.60508], [6.9551, 4.290772, 8.854624], [1.739712, 5.83613, 8.087666], [6.956619, 7.397707, 7.292107], [6.957221, 5.05273, 6.503377], [1.735604, 6.593353, 5.779444], [1.711177, 4.286481, 4.918655]]}}, {"cell": "Σ5(210) tilt boundary with one S", "site": "in place of one Ni, 0.3 Å from site 1, with like sites only 2.18 Å apart, 9 neighbours at 2.13–2.63 Å and the next at 3.09", "energy_from_the_grain_eV": -1.622, "dft_version": "0.2.0", "k_mesh": [5, 4, 2], "energy_eV": -509437.0408198987, "stress_GPa": [[1.8933, 0.0013, -0.1323], [0.0013, 2.8035, -0.4712], [-0.1323, -0.4712, 0.1359]], "total_site_moment_bohr_magnetons": 69.74, "start_made_by": "relaxation in the learned potential PET-OMat", "start_angstrom": {"symbols": ["Ni", "Ni", "Ni", "Ni", "Ni", "Ni", "Ni", "Ni", "Ni", "Ni", "Ni", "Ni", "Ni", "Ni", "Ni", "Ni", "Ni", "Ni", "Ni", "Ni", "Ni", "Ni", "Ni", "Ni", "Ni", "Ni", "Ni", "Ni", "Ni", "Ni", "Ni", "Ni", "Ni", "Ni", "Ni", "Ni", "Ni", "Ni", "Ni", "Ni", "Ni", "Ni", "Ni", "Ni", "Ni", "Ni", "Ni", "Ni", "Ni", "Ni", "Ni", "Ni", "Ni", "Ni", "Ni", "Ni", "Ni", "Ni", "Ni", "Ni", "Ni", "Ni", "Ni", "Ni", "Ni", "Ni", "Ni", "Ni", "Ni", "Ni", "Ni", "Ni", "Ni", "Ni", "Ni", "Ni", "Ni", "Ni", "S", "Ni", "Ni", "Ni", "Ni", "Ni", "Ni", "Ni", "Ni", "Ni"], "cell": [[6.9568, 0.0, 0.0], [0.0, 7.777939, 0.0], [-0.028987, 1.490772, 17.769768]], "positions": [[1.761172, 2.085126, 14.014599], [3.465945, 3.635483, 14.609036], [1.687891, 5.173937, 15.352137], [1.724888, 2.862641, 16.238695], [3.46357, 4.396055, 16.916845], [6.941026, 2.078442, 17.753898], [1.757298, 2.114755, 0.852544], [3.490476, 3.692697, 1.359473], [3.485875, 1.223911, 2.476669], [1.741092, 1.966455, 4.14278], [1.739698, 7.421264, 3.548612], [6.947619, 8.513962, 12.988756], [1.77348, 1.948736, 11.822499], [3.473995, 3.513359, 11.221717], [3.474449, 1.086537, 10.456476], [1.741981, 2.727372, 9.608377], [1.734498, 8.157166, 8.90297], [3.477258, 1.932147, 8.109992], [1.742814, 3.507275, 7.289398], [1.741409, 1.171827, 6.534613], [3.479237, 2.722953, 5.777991], [3.48007, 0.424079, 4.962945], [3.465457, 5.960071, 13.996347], [5.212367, 7.522055, 14.524545], [3.46471, 9.038746, 15.416702], [3.464059, 6.737725, 16.216777], [5.216117, 8.262368, 16.908641], [1.711811, 5.956202, 17.717825], [3.490376, 6.000782, 0.826327], [5.233449, 7.553995, 1.365489], [5.231351, 5.125923, 2.460075], [3.481276, 5.856494, 4.126866], [3.480112, 3.524332, 3.540895], [1.825366, 4.331684, 12.926879], [3.474162, 5.850426, 11.815281], [5.332477, 7.347309, 11.44749], [5.21778, 5.033646, 10.426696], [3.476526, 6.616306, 9.623801], [3.476919, 4.278373, 8.853408], [5.216699, 5.835682, 8.09278], [3.478157, 7.398244, 7.305387], [3.478874, 5.068429, 6.517902], [5.217054, 6.615431, 5.776314], [5.216844, 4.315499, 4.95341], [5.169636, 2.083646, 14.014284], [6.944023, 3.63272, 14.52182], [5.241732, 5.174077, 15.352082], [5.203363, 2.862359, 16.238434], [6.941879, 4.383881, 16.908916], [3.462754, 2.071382, 17.750319], [5.223198, 2.114615, 0.852306], [6.968728, 3.672067, 1.363066], [6.964506, 1.23226, 2.475897], [5.221061, 1.966508, 4.142609], [5.220776, 7.421463, 3.548638], [3.470246, 8.257486, 12.918454], [5.173286, 1.948269, 11.821804], [6.951383, 3.496692, 11.342174], [6.953711, 1.182937, 10.443592], [5.21009, 2.727495, 9.608571], [5.218548, 8.157502, 8.902934], [6.95571, 1.932429, 8.099714], [5.213525, 3.507218, 7.289574], [5.215943, 1.171838, 6.5345], [6.957718, 2.724323, 5.779865], [6.958555, 0.42492, 4.965556], [6.944226, 6.013325, 13.704804], [1.720103, 7.522634, 14.524053], [6.943367, 9.074915, 15.409344], [6.942995, 6.724499, 16.121396], [1.711294, 8.262373, 16.908794], [5.213547, 5.95628, 17.717772], [6.968998, 5.990942, 0.803753], [1.747606, 7.554167, 1.365456], [1.741019, 5.125712, 2.460482], [6.95956, 5.857546, 4.136154], [6.958595, 3.530821, 3.546501], [5.112934, 4.329362, 12.928702], [6.952768, 5.667663, 11.637365], [1.614253, 7.346915, 11.450549], [1.732825, 5.033523, 10.425774], [6.954177, 6.632054, 9.634591], [6.9551, 4.254815, 8.83581], [1.738149, 5.835552, 8.092854], [6.956458, 7.39541, 7.304873], [6.957114, 5.068727, 6.517054], [1.74162, 6.61544, 5.776445], [1.74345, 4.315704, 4.953356]]}, "relaxed_by_dft_angstrom": {"symbols": ["Ni", "Ni", "Ni", "Ni", "Ni", "Ni", "Ni", "Ni", "Ni", "Ni", "Ni", "Ni", "Ni", "Ni", "Ni", "Ni", "Ni", "Ni", "Ni", "Ni", "Ni", "Ni", "Ni", "Ni", "Ni", "Ni", "Ni", "Ni", "Ni", "Ni", "Ni", "Ni", "Ni", "Ni", "Ni", "Ni", "Ni", "Ni", "Ni", "Ni", "Ni", "Ni", "Ni", "Ni", "Ni", "Ni", "Ni", "Ni", "Ni", "Ni", "Ni", "Ni", "Ni", "Ni", "Ni", "Ni", "Ni", "Ni", "Ni", "Ni", "Ni", "Ni", "Ni", "Ni", "Ni", "Ni", "Ni", "Ni", "Ni", "Ni", "Ni", "Ni", "Ni", "Ni", "Ni", "Ni", "Ni", "Ni", "S", "Ni", "Ni", "Ni", "Ni", "Ni", "Ni", "Ni", "Ni", "Ni"], "cell": [[6.9568, 0.0, 0.0], [0.0, 7.777939, 0.0], [-0.028987, 1.490772, 17.769768]], "positions": [[1.754195, 2.056502, 14.021208], [3.465368, 3.610943, 14.595189], [1.695463, 5.154893, 15.365915], [1.720488, 2.845659, 16.240993], [3.462857, 4.3774, 16.916728], [6.940482, 2.061355, 17.755211], [1.754466, 2.098393, 0.851241], [3.490315, 3.670092, 1.363558], [3.486159, 1.22762, 2.474331], [1.742505, 1.981517, 4.134585], [1.740107, 7.434096, 3.551064], [6.947249, 8.475157, 12.976485], [1.766028, 1.965153, 11.826869], [3.473634, 3.524962, 11.229833], [3.474827, 1.120183, 10.447452], [1.742482, 2.734958, 9.605095], [1.735294, 8.171236, 8.885944], [3.477447, 1.946903, 8.103391], [1.742846, 3.521111, 7.290409], [1.739578, 1.184685, 6.526974], [3.479522, 2.732878, 5.776757], [3.480469, 0.437056, 4.960035], [3.464997, 5.939178, 14.007505], [5.204125, 7.495503, 14.534822], [3.464234, 9.028874, 15.419145], [3.463341, 6.725435, 16.224366], [5.213465, 8.251218, 16.911414], [1.715474, 5.944107, 17.728656], [3.490009, 5.984981, 0.83262], [5.23272, 7.538769, 1.368475], [5.230174, 5.125757, 2.464342], [3.481569, 5.872009, 4.127714], [3.480973, 3.540686, 3.545496], [1.828465, 4.304953, 12.93748], [3.474669, 5.850433, 11.829401], [5.269352, 7.393492, 11.374795], [5.210842, 5.045815, 10.427473], [3.476816, 6.630249, 9.618098], [3.477234, 4.288775, 8.857791], [5.213112, 5.848775, 8.089733], [3.478371, 7.412384, 7.29804], [3.47906, 5.078923, 6.516456], [5.218343, 6.625235, 5.775544], [5.21783, 4.32734, 4.95454], [5.176253, 2.05501, 14.021489], [6.94367, 3.602137, 14.541695], [5.233266, 5.154716, 15.366303], [5.20642, 2.845503, 16.241026], [6.941405, 4.37446, 16.91088], [3.462036, 2.056688, 17.752336], [5.225296, 2.098343, 0.851188], [6.96862, 3.657834, 1.366002], [6.964336, 1.231821, 2.477184], [5.220565, 1.981529, 4.13464], [5.221991, 7.434051, 3.551052], [3.470237, 8.261623, 12.921947], [5.181436, 1.966627, 11.826737], [6.952513, 3.492752, 11.301505], [6.953322, 1.190938, 10.437283], [5.210174, 2.735522, 9.60526], [5.218229, 8.171551, 8.885771], [6.955821, 1.947962, 8.093011], [5.213993, 3.521061, 7.290227], [5.218275, 1.184737, 6.526993], [6.958057, 2.736048, 5.776636], [6.958817, 0.437721, 4.963251], [6.943307, 5.991498, 13.763383], [1.726934, 7.495932, 14.534077], [6.943006, 9.042697, 15.404115], [6.942345, 6.71067, 16.139774], [1.712783, 8.251291, 16.911531], [5.208662, 5.94415, 17.728528], [6.968549, 5.975624, 0.810417], [1.74798, 7.538835, 1.36855], [1.742077, 5.125739, 2.464364], [6.959979, 5.872166, 4.134256], [6.959423, 3.544787, 3.548606], [5.108895, 4.302958, 12.940333], [6.955333, 5.67598, 11.661107], [1.676048, 7.39166, 11.378249], [1.740965, 5.04565, 10.425241], [6.95456, 6.649225, 9.633116], [6.955364, 4.272871, 8.836871], [1.742297, 5.848933, 8.089479], [6.956726, 7.404217, 7.306129], [6.957398, 5.0786, 6.518028], [1.740849, 6.625275, 5.775494], [1.743043, 4.327333, 4.954613]]}}, {"cell": "Σ5(210) tilt boundary with one S", "site": "interstitial, 7 neighbours at 2.10–2.22 Å and the next at 2.63", "energy_from_the_grain_eV": -1.499, "dft_version": "0.2.0", "k_mesh": [5, 4, 2], "energy_eV": -515282.13284335105, "stress_GPa": [[0.3712, 0.0003, -0.1403], [0.0003, 1.1627, -0.0491], [-0.1403, -0.0491, -3.262]], "total_site_moment_bohr_magnetons": 69.47, "start_made_by": "relaxation in the learned potential PET-OMat", "start_angstrom": {"symbols": ["Ni", "Ni", "Ni", "Ni", "Ni", "Ni", "Ni", "Ni", "Ni", "Ni", "Ni", "Ni", "Ni", "Ni", "Ni", "Ni", "Ni", "Ni", "Ni", "Ni", "Ni", "Ni", "Ni", "Ni", "Ni", "Ni", "Ni", "Ni", "Ni", "Ni", "Ni", "Ni", "Ni", "Ni", "Ni", "Ni", "Ni", "Ni", "Ni", "Ni", "Ni", "Ni", "Ni", "Ni", "Ni", "Ni", "Ni", "Ni", "Ni", "Ni", "Ni", "Ni", "Ni", "Ni", "Ni", "Ni", "Ni", "Ni", "Ni", "Ni", "Ni", "Ni", "Ni", "Ni", "Ni", "Ni", "Ni", "Ni", "Ni", "Ni", "Ni", "Ni", "Ni", "Ni", "Ni", "Ni", "Ni", "Ni", "Ni", "Ni", "Ni", "Ni", "Ni", "Ni", "Ni", "Ni", "Ni", "Ni", "S"], "cell": [[6.9568, 0.0, 0.0], [0.0, 7.777939, 0.0], [-0.028987, 1.490772, 17.769768]], "positions": [[1.727997, 1.975362, 14.014077], [3.450842, 3.522021, 14.590565], [1.727692, 5.062281, 15.468339], [1.726964, 2.764444, 16.257178], [3.466759, 4.295767, 16.959668], [6.942604, 2.002553, 17.781563], [1.75288, 2.052733, 0.862047], [3.494507, 3.611523, 1.392028], [3.485211, 1.231374, 2.483096], [1.743437, 2.018661, 4.115588], [1.742423, 7.468808, 3.559614], [6.97988, 8.288083, 12.909071], [1.736855, 1.989222, 11.817498], [3.460111, 3.536491, 11.209688], [3.467899, 1.217621, 10.378872], [1.738085, 2.78096, 9.578301], [1.738925, 8.227487, 8.817152], [3.478644, 1.999151, 8.058487], [1.740171, 3.561876, 7.268601], [1.740917, 1.232729, 6.49164], [3.480218, 2.775934, 5.760274], [3.479317, 0.479033, 4.946368], [3.416289, 5.850267, 14.055281], [5.206679, 7.479243, 14.716777], [3.459358, 8.981099, 15.445584], [3.453888, 6.660301, 16.288458], [5.204301, 8.200631, 16.992374], [1.725449, 5.891689, 17.788883], [3.493808, 5.944914, 0.879647], [5.231802, 7.51578, 1.409574], [5.226773, 5.114908, 2.487528], [3.48225, 5.906052, 4.118781], [3.479877, 3.582519, 3.56007], [1.731741, 4.335172, 12.911049], [3.414779, 5.859223, 11.779474], [5.215064, 7.491393, 11.08506], [5.216087, 5.061724, 10.347721], [3.46116, 6.676261, 9.551031], [3.480511, 4.326147, 8.82408], [5.217888, 5.889736, 8.062594], [3.479151, 7.455248, 7.258696], [3.481024, 5.118336, 6.496548], [5.21969, 6.661825, 5.764092], [5.220658, 4.365129, 4.949623], [5.206204, 1.999176, 14.016552], [6.962837, 3.521603, 14.591861], [5.205408, 5.047825, 15.47873], [5.205128, 2.759782, 16.257391], [6.942537, 4.295955, 16.959586], [3.464939, 2.002506, 17.781843], [5.231324, 2.05324, 0.863096], [6.968936, 3.61156, 1.391905], [6.968392, 1.231644, 2.483083], [5.221883, 2.020365, 4.108584], [5.220823, 7.468641, 3.569635], [3.443265, 8.286445, 12.910634], [5.215348, 2.005981, 11.812406], [6.969717, 3.537472, 11.210054], [6.964281, 1.217929, 10.378728], [5.216715, 2.776407, 9.579511], [5.217445, 8.232212, 8.79547], [6.95701, 1.999047, 8.058368], [5.218515, 3.561955, 7.267371], [5.219277, 1.235662, 6.47774], [6.959311, 2.775909, 5.760208], [6.962192, 0.478998, 4.94641], [6.997868, 5.849303, 14.056377], [1.728521, 7.441659, 14.607778], [6.952191, 8.981102, 15.445486], [6.956331, 6.660267, 16.288713], [1.726135, 8.197075, 16.963518], [5.203673, 5.894372, 17.782319], [6.968458, 5.944778, 0.879619], [1.753088, 7.506651, 1.393374], [1.748154, 5.115202, 2.487061], [6.961295, 5.906106, 4.118909], [6.961816, 3.582599, 3.56005], [5.211353, 4.241767, 12.9096], [7.013718, 5.861168, 11.780764], [1.736723, 7.459711, 11.190511], [1.736469, 5.073834, 10.354981], [6.972001, 6.6763, 9.551368], [6.953623, 4.32599, 8.823295], [1.73937, 5.883874, 8.054331], [6.958336, 7.455216, 7.258696], [6.957384, 5.118356, 6.496396], [1.741459, 6.662777, 5.759775], [1.742301, 4.365686, 4.952038], [5.209893, 6.429879, 12.902139]]}, "relaxed_by_dft_angstrom": {"symbols": ["Ni", "Ni", "Ni", "Ni", "Ni", "Ni", "Ni", "Ni", "Ni", "Ni", "Ni", "Ni", "Ni", "Ni", "Ni", "Ni", "Ni", "Ni", "Ni", "Ni", "Ni", "Ni", "Ni", "Ni", "Ni", "Ni", "Ni", "Ni", "Ni", "Ni", "Ni", "Ni", "Ni", "Ni", "Ni", "Ni", "Ni", "Ni", "Ni", "Ni", "Ni", "Ni", "Ni", "Ni", "Ni", "Ni", "Ni", "Ni", "Ni", "Ni", "Ni", "Ni", "Ni", "Ni", "Ni", "Ni", "Ni", "Ni", "Ni", "Ni", "Ni", "Ni", "Ni", "Ni", "Ni", "Ni", "Ni", "Ni", "Ni", "Ni", "Ni", "Ni", "Ni", "Ni", "Ni", "Ni", "Ni", "Ni", "Ni", "Ni", "Ni", "Ni", "Ni", "Ni", "Ni", "Ni", "Ni", "Ni", "S"], "cell": [[6.9568, 0.0, 0.0], [0.0, 7.777939, 0.0], [-0.028987, 1.490772, 17.769768]], "positions": [[1.728381, 1.972567, 14.019806], [3.447251, 3.511946, 14.59518], [1.727917, 5.062782, 15.472233], [1.726449, 2.766298, 16.261043], [3.468189, 4.298752, 16.957057], [6.942152, 2.004221, 17.781827], [1.752684, 2.052187, 0.864404], [3.49396, 3.608576, 1.391802], [3.486107, 1.229777, 2.483347], [1.743798, 2.020929, 4.112625], [1.74317, 7.470092, 3.559392], [7.003375, 8.321896, 12.909116], [1.736466, 1.985777, 11.814087], [3.455374, 3.527468, 11.207332], [3.47228, 1.213992, 10.37747], [1.738187, 2.780308, 9.576257], [1.739019, 8.230293, 8.814815], [3.480066, 2.000921, 8.058538], [1.740346, 3.563476, 7.268303], [1.741075, 1.233532, 6.490863], [3.481371, 2.777049, 5.759426], [3.480146, 0.481673, 4.944796], [3.402408, 5.849515, 14.058649], [5.205862, 7.465792, 14.702138], [3.46312, 8.977763, 15.447824], [3.452371, 6.662628, 16.288854], [5.204155, 8.19863, 16.981606], [1.724916, 5.894415, 17.789571], [3.492691, 5.944878, 0.882233], [5.231599, 7.51058, 1.402794], [5.226653, 5.11252, 2.486496], [3.482622, 5.908563, 4.116956], [3.481288, 3.583528, 3.559949], [1.7324, 4.333934, 12.913124], [3.401746, 5.857958, 11.77861], [5.215622, 7.481531, 11.098255], [5.216127, 5.064447, 10.349945], [3.461658, 6.678919, 9.552405], [3.481458, 4.328622, 8.82632], [5.217934, 5.89046, 8.059952], [3.480197, 7.456965, 7.258005], [3.480629, 5.119352, 6.495661], [5.220038, 6.664869, 5.761401], [5.220953, 4.367854, 4.948613], [5.206216, 2.000118, 14.017418], [6.966507, 3.511054, 14.595305], [5.205255, 5.051695, 15.476121], [5.204776, 2.764274, 16.257779], [6.940587, 4.29894, 16.956596], [3.464384, 2.004099, 17.781971], [5.231104, 2.052439, 0.864393], [6.969326, 3.608539, 1.391647], [6.967388, 1.229904, 2.483289], [5.222211, 2.021728, 4.109883], [5.22148, 7.469332, 3.564608], [3.417687, 8.322058, 12.91174], [5.215151, 2.007694, 11.814659], [6.974065, 3.52802, 11.207788], [6.95942, 1.214183, 10.377086], [5.216679, 2.780567, 9.581143], [5.217416, 8.230334, 8.80323], [6.955787, 2.000874, 8.058387], [5.218716, 3.564644, 7.267955], [5.219469, 1.236049, 6.480573], [6.95869, 2.77705, 5.759315], [6.961796, 0.481674, 4.944734], [7.0113, 5.847807, 14.05975], [1.727953, 7.441724, 14.61378], [6.948053, 8.977685, 15.447303], [6.9568, 6.662553, 16.288979], [1.725649, 8.199312, 16.964844], [5.203245, 5.896128, 17.78651], [6.969126, 5.944874, 0.882287], [1.753134, 7.505162, 1.393188], [1.748263, 5.113191, 2.486729], [6.961639, 5.908586, 4.116894], [6.961944, 3.58356, 3.559869], [5.210742, 4.217634, 12.911662], [7.027463, 5.859267, 11.779675], [1.736598, 7.45988, 11.18283], [1.736731, 5.073501, 10.353354], [6.971921, 6.678955, 9.552514], [6.952857, 4.328462, 8.82597], [1.739484, 5.887084, 8.056205], [6.957493, 7.456981, 7.25801], [6.958188, 5.119372, 6.495558], [1.741629, 6.664323, 5.759623], [1.742578, 4.367942, 4.950938], [5.2111, 6.398211, 12.897734]]}}, {"cell": "clean Σ9(221) tilt boundary", "dft_version": "0.2.0", "k_mesh": [5, 5, 2], "energy_eV": -561138.5082560682, "stress_GPa": [[1.4584, -0.0, 0.0], [-0.0, -0.1694, -0.0], [0.0, -0.0, -0.5328]], "total_site_moment_bohr_magnetons": 76.3, "start_made_by": "relaxation in the learned potential PET-OMat", "start_angstrom": {"symbols": ["Ni", "Ni", "Ni", "Ni", "Ni", "Ni", "Ni", "Ni", "Ni", "Ni", "Ni", "Ni", "Ni", "Ni", "Ni", "Ni", "Ni", "Ni", "Ni", "Ni", "Ni", "Ni", "Ni", "Ni", "Ni", "Ni", "Ni", "Ni", "Ni", "Ni", "Ni", "Ni", "Ni", "Ni", "Ni", "Ni", "Ni", "Ni", "Ni", "Ni", "Ni", "Ni", "Ni", "Ni", "Ni", "Ni", "Ni", "Ni", "Ni", "Ni", "Ni", "Ni", "Ni", "Ni", "Ni", "Ni", "Ni", "Ni", "Ni", "Ni", "Ni", "Ni", "Ni", "Ni", "Ni", "Ni", "Ni", "Ni", "Ni", "Ni", "Ni", "Ni", "Ni", "Ni", "Ni", "Ni", "Ni", "Ni", "Ni", "Ni", "Ni", "Ni", "Ni", "Ni", "Ni", "Ni", "Ni", "Ni", "Ni", "Ni", "Ni", "Ni", "Ni", "Ni", "Ni", "Ni"], "cell": [[7.378801, -0.0, -0.0], [0.0, 7.378801, -0.0], [0.0, 0.0, 19.057389]], "positions": [[3.07473, 4.954453, 14.376013], [4.304531, 1.265053, 15.427289], [3.07473, 3.251976, 15.909833], [4.304531, 5.379614, 16.408877], [3.07473, 7.372618, 17.054974], [4.304531, 2.057032, 17.678856], [3.07473, 4.133414, 18.191449], [4.304531, 6.157367, 18.790021], [0.61513, 0.814702, 0.331964], [1.84493, 2.904012, 0.885254], [0.61513, 4.940148, 1.484586], [1.84493, 6.964101, 2.083158], [0.61513, 1.661682, 2.595752], [1.84493, 3.724896, 3.219634], [0.61513, 5.717901, 3.86573], [1.84493, 0.466738, 4.364774], [1.84493, 6.941376, 13.893469], [3.07473, 1.690213, 13.394425], [1.84493, 3.683218, 12.748328], [3.07473, 5.746432, 12.124446], [1.84493, 0.444014, 11.611853], [3.07473, 2.467966, 11.013281], [1.84493, 4.504102, 10.413949], [3.07473, 6.593412, 9.860659], [1.84493, 1.250748, 9.261327], [3.07473, 3.2747, 8.662755], [1.84493, 5.351082, 8.150161], [3.07473, 0.035496, 7.526279], [1.84493, 2.0285, 6.880183], [3.07473, 4.156139, 6.381139], [1.84493, 6.143061, 5.898594], [3.07473, 2.453661, 4.847318], [5.534331, 4.954453, 14.376013], [6.764131, 1.265053, 15.427289], [5.534331, 3.251976, 15.909833], [6.764131, 5.379614, 16.408877], [5.534331, 7.372618, 17.054974], [6.764131, 2.057032, 17.678856], [5.534331, 4.133414, 18.191449], [6.764131, 6.157367, 18.790021], [3.07473, 0.814702, 0.331964], [4.304531, 2.904012, 0.885254], [3.07473, 4.940148, 1.484586], [4.304531, 6.964101, 2.083158], [3.07473, 1.661682, 2.595752], [4.304531, 3.724896, 3.219634], [3.07473, 5.717901, 3.86573], [4.304531, 0.466738, 4.364774], [4.304531, 6.941376, 13.893469], [5.534331, 1.690213, 13.394425], [4.304531, 3.683218, 12.748328], [5.534331, 5.746432, 12.124446], [4.304531, 0.444014, 11.611853], [5.534331, 2.467966, 11.013281], [4.304531, 4.504102, 10.413949], [5.534331, 6.593412, 9.860659], [4.304531, 1.250748, 9.261327], [5.534331, 3.2747, 8.662755], [4.304531, 5.351082, 8.150161], [5.534331, 0.035496, 7.526279], [4.304531, 2.0285, 6.880183], [5.534331, 4.156139, 6.381139], [4.304531, 6.143061, 5.898594], [5.534331, 2.453661, 4.847318], [0.61513, 4.954453, 14.376013], [1.84493, 1.265053, 15.427289], [0.61513, 3.251976, 15.909833], [1.84493, 5.379614, 16.408877], [0.61513, 7.372618, 17.054974], [1.84493, 2.057032, 17.678856], [0.61513, 4.133414, 18.191449], [1.84493, 6.157367, 18.790021], [5.534331, 0.814702, 0.331964], [6.764131, 2.904012, 0.885254], [5.534331, 4.940148, 1.484586], [6.764131, 6.964101, 2.083158], [5.534331, 1.661682, 2.595752], [6.764131, 3.724896, 3.219634], [5.534331, 5.717901, 3.86573], [6.764131, 0.466738, 4.364774], [6.764131, 6.941376, 13.893469], [0.61513, 1.690213, 13.394425], [6.764131, 3.683218, 12.748328], [0.61513, 5.746432, 12.124446], [6.764131, 0.444014, 11.611853], [0.61513, 2.467966, 11.013281], [6.764131, 4.504102, 10.413949], [0.61513, 6.593412, 9.860659], [6.764131, 1.250748, 9.261327], [0.61513, 3.2747, 8.662755], [6.764131, 5.351082, 8.150161], [0.61513, 0.035496, 7.526279], [6.764131, 2.0285, 6.880183], [0.61513, 4.156139, 6.381139], [6.764131, 6.143061, 5.898594], [0.61513, 2.453661, 4.847318]]}, "relaxed_by_dft_angstrom": {"symbols": ["Ni", "Ni", "Ni", "Ni", "Ni", "Ni", "Ni", "Ni", "Ni", "Ni", "Ni", "Ni", "Ni", "Ni", "Ni", "Ni", "Ni", "Ni", "Ni", "Ni", "Ni", "Ni", "Ni", "Ni", "Ni", "Ni", "Ni", "Ni", "Ni", "Ni", "Ni", "Ni", "Ni", "Ni", "Ni", "Ni", "Ni", "Ni", "Ni", "Ni", "Ni", "Ni", "Ni", "Ni", "Ni", "Ni", "Ni", "Ni", "Ni", "Ni", "Ni", "Ni", "Ni", "Ni", "Ni", "Ni", "Ni", "Ni", "Ni", "Ni", "Ni", "Ni", "Ni", "Ni", "Ni", "Ni", "Ni", "Ni", "Ni", "Ni", "Ni", "Ni", "Ni", "Ni", "Ni", "Ni", "Ni", "Ni", "Ni", "Ni", "Ni", "Ni", "Ni", "Ni", "Ni", "Ni", "Ni", "Ni", "Ni", "Ni", "Ni", "Ni", "Ni", "Ni", "Ni", "Ni"], "cell": [[7.378801, 0.0, 0.0], [0.0, 7.378801, 0.0], [0.0, 0.0, 19.057389]], "positions": [[3.07473, 4.957067, 14.374823], [4.304531, 1.267666, 15.428479], [3.07473, 3.258985, 15.918489], [4.304531, 5.375549, 16.419784], [3.07473, 7.376169, 17.06123], [4.304531, 2.056796, 17.678115], [3.07473, 4.130511, 18.196071], [4.304531, 6.160526, 18.795124], [0.61513, 0.817953, 0.330651], [1.84493, 2.90076, 0.886568], [0.61513, 4.936989, 1.479484], [1.84493, 6.967003, 2.078536], [0.61513, 1.661918, 2.596492], [1.84493, 3.721346, 3.213377], [0.61513, 5.721965, 3.854824], [1.84493, 0.459728, 4.356119], [1.84493, 6.948386, 13.884813], [3.07473, 1.686149, 13.383518], [1.84493, 3.686769, 12.742072], [3.07473, 5.746197, 12.125187], [1.84493, 0.441111, 11.607231], [3.07473, 2.471125, 11.008178], [1.84493, 4.507354, 10.415262], [3.07473, 6.590161, 9.859345], [1.84493, 1.247589, 9.266429], [3.07473, 3.277603, 8.667377], [1.84493, 5.351318, 8.149421], [3.07473, 0.031945, 7.532536], [1.84493, 2.032565, 6.891089], [3.07473, 4.149129, 6.389794], [1.84493, 6.140448, 5.899784], [3.07473, 2.451047, 4.846129], [5.534331, 4.957067, 14.374823], [6.764131, 1.267666, 15.428479], [5.534331, 3.258985, 15.918489], [6.764131, 5.375549, 16.419784], [5.534331, 7.376169, 17.06123], [6.764131, 2.056796, 17.678115], [5.534331, 4.130511, 18.196071], [6.764131, 6.160526, 18.795124], [3.07473, 0.817953, 0.330651], [4.304531, 2.90076, 0.886568], [3.07473, 4.936989, 1.479484], [4.304531, 6.967003, 2.078536], [3.07473, 1.661918, 2.596492], [4.304531, 3.721346, 3.213377], [3.07473, 5.721965, 3.854824], [4.304531, 0.459728, 4.356119], [4.304531, 6.948386, 13.884813], [5.534331, 1.686149, 13.383518], [4.304531, 3.686769, 12.742072], [5.534331, 5.746197, 12.125187], [4.304531, 0.441111, 11.607231], [5.534331, 2.471125, 11.008178], [4.304531, 4.507354, 10.415262], [5.534331, 6.590161, 9.859345], [4.304531, 1.247589, 9.266429], [5.534331, 3.277603, 8.667377], [4.304531, 5.351318, 8.149421], [5.534331, 0.031945, 7.532536], [4.304531, 2.032565, 6.891089], [5.534331, 4.149129, 6.389794], [4.304531, 6.140448, 5.899784], [5.534331, 2.451047, 4.846129], [0.61513, 4.957067, 14.374823], [1.84493, 1.267666, 15.428479], [0.61513, 3.258985, 15.918489], [1.84493, 5.375549, 16.419784], [0.61513, 7.376169, 17.06123], [1.84493, 2.056796, 17.678115], [0.61513, 4.130511, 18.196071], [1.84493, 6.160526, 18.795124], [5.534331, 0.817953, 0.330651], [6.764131, 2.90076, 0.886568], [5.534331, 4.936989, 1.479484], [6.764131, 6.967003, 2.078536], [5.534331, 1.661918, 2.596492], [6.764131, 3.721346, 3.213377], [5.534331, 5.721965, 3.854824], [6.764131, 0.459728, 4.356119], [6.764131, 6.948386, 13.884813], [0.61513, 1.686149, 13.383518], [6.764131, 3.686769, 12.742072], [0.61513, 5.746197, 12.125187], [6.764131, 0.441111, 11.607231], [0.61513, 2.471125, 11.008178], [6.764131, 4.507354, 10.415262], [0.61513, 6.590161, 9.859345], [6.764131, 1.247589, 9.266429], [0.61513, 3.277603, 8.667377], [6.764131, 5.351318, 8.149421], [0.61513, 0.031945, 7.532536], [6.764131, 2.032565, 6.891089], [0.61513, 4.149129, 6.389794], [6.764131, 6.140448, 5.899784], [0.61513, 2.451047, 4.846129]]}}, {"cell": "Σ9(221) tilt boundary with one S", "site": "interstitial, with like sites only 2.46 Å apart, 8 neighbours at 2.05–2.28 Å and the next at 3.10", "energy_from_the_grain_eV": -1.406, "dft_version": "0.2.0", "k_mesh": [5, 5, 2], "energy_eV": -562045.0332194153, "stress_GPa": [[-0.2952, -0.0, -0.0], [-0.0, -1.9366, 0.0367], [-0.0, 0.0367, -3.8309]], "total_site_moment_bohr_magnetons": 74.31, "start_made_by": "relaxation in the learned potential PET-OMat", "start_angstrom": {"symbols": ["Ni", "Ni", "Ni", "Ni", "Ni", "Ni", "Ni", "Ni", "Ni", "Ni", "Ni", "Ni", "Ni", "Ni", "Ni", "Ni", "Ni", "Ni", "Ni", "Ni", "Ni", "Ni", "Ni", "Ni", "Ni", "Ni", "Ni", "Ni", "Ni", "Ni", "Ni", "Ni", "Ni", "Ni", "Ni", "Ni", "Ni", "Ni", "Ni", "Ni", "Ni", "Ni", "Ni", "Ni", "Ni", "Ni", "Ni", "Ni", "Ni", "Ni", "Ni", "Ni", "Ni", "Ni", "Ni", "Ni", "Ni", "Ni", "Ni", "Ni", "Ni", "Ni", "Ni", "Ni", "Ni", "Ni", "Ni", "Ni", "Ni", "Ni", "Ni", "Ni", "Ni", "Ni", "Ni", "Ni", "Ni", "Ni", "Ni", "Ni", "Ni", "Ni", "Ni", "Ni", "Ni", "Ni", "Ni", "Ni", "Ni", "Ni", "Ni", "Ni", "Ni", "Ni", "Ni", "Ni", "S"], "cell": [[7.378801, 0.0, 0.0], [0.0, 7.378801, 0.0], [0.0, 0.0, 19.057389]], "positions": [[3.075204, 4.965238, 14.39845], [4.307512, 1.2843, 15.427244], [3.075204, 3.261514, 15.906898], [4.30645, 5.381579, 16.413073], [3.075204, 7.380769, 17.031299], [4.307347, 2.062909, 17.654572], [3.075204, 4.132513, 18.168194], [4.305095, 6.160525, 18.755042], [0.612687, 0.820364, 0.297392], [1.840474, 2.908218, 0.84052], [0.611935, 4.943049, 1.443511], [1.847047, 6.953159, 2.002688], [0.601795, 1.684374, 2.538274], [1.831955, 3.720667, 3.152122], [0.608654, 5.702006, 3.840724], [1.776111, 0.448767, 4.182478], [1.844441, 6.950995, 13.920999], [3.075204, 1.68646, 13.406281], [1.84318, 3.68591, 12.785663], [3.075204, 5.735868, 12.185858], [1.843567, 0.437996, 11.654347], [3.075204, 2.47362, 11.065526], [1.842445, 4.5008, 10.467249], [3.075204, 6.561459, 9.961501], [1.834511, 1.256829, 9.353963], [3.075204, 3.277725, 8.734882], [1.83261, 5.3254, 8.205172], [3.075204, -0.032856, 7.765998], [1.814307, 2.087004, 6.961785], [3.075204, 4.194725, 6.454067], [1.816198, 6.16307, 5.911748], [3.075204, 2.581, 4.807386], [5.537153, 4.973299, 14.387884], [6.764605, 1.280941, 15.426795], [5.535948, 3.266411, 15.900532], [6.764605, 5.38491, 16.414791], [5.535715, 7.381033, 17.038981], [6.764605, 2.064, 17.656114], [5.535612, 4.137554, 18.167373], [6.764605, 6.167489, 18.77281], [3.075204, 0.819926, 0.283057], [4.309935, 2.908218, 0.84052], [3.075204, 4.932684, 1.434711], [4.303361, 6.953159, 2.002688], [3.075204, 1.685186, 2.512987], [4.318453, 3.720667, 3.152122], [3.075204, 5.679934, 3.818357], [4.374298, 0.448767, 4.182478], [4.305968, 6.950995, 13.920999], [5.536728, 1.688258, 13.399739], [4.307229, 3.68591, 12.785663], [5.534328, 5.749899, 12.155709], [4.306842, 0.437996, 11.654347], [5.539235, 2.477724, 11.052074], [4.307964, 4.5008, 10.467249], [5.534545, 6.586277, 9.898158], [4.315898, 1.256829, 9.353963], [5.544163, 3.279414, 8.711731], [4.317799, 5.3254, 8.205172], [5.563098, 0.026661, 7.605708], [4.336102, 2.087004, 6.961785], [5.538796, 4.159504, 6.415554], [4.334211, 6.16307, 5.911748], [5.556338, 2.488286, 4.824959], [0.613256, 4.973299, 14.387884], [1.842896, 1.2843, 15.427244], [0.614461, 3.266411, 15.900532], [1.843958, 5.381579, 16.413073], [0.614694, 7.381033, 17.038981], [1.843062, 2.062909, 17.654572], [0.614797, 4.137554, 18.167373], [1.845313, 6.160525, 18.755042], [5.537722, 0.820364, 0.297392], [6.764605, 2.915754, 0.840322], [5.538474, 4.943049, 1.443511], [6.764605, 6.968028, 2.064342], [5.548614, 1.684374, 2.538274], [6.764605, 3.726723, 3.168535], [5.541755, 5.702006, 3.840724], [6.764605, 0.469631, 4.33207], [6.764605, 6.955129, 13.906442], [0.613681, 1.688258, 13.399739], [6.764605, 3.691521, 12.777373], [0.61608, 5.749899, 12.155709], [6.764605, 0.440586, 11.635288], [0.611173, 2.477724, 11.052074], [6.764605, 4.515191, 10.456581], [0.615864, 6.586277, 9.898158], [6.764605, 1.257036, 9.311959], [0.606245, 3.279414, 8.711731], [6.764605, 5.344474, 8.176415], [0.587311, 0.026661, 7.605708], [6.764605, 2.034328, 6.905959], [0.611613, 4.159504, 6.415554], [6.764605, 6.160183, 5.909525], [0.594071, 2.488286, 4.824959], [3.075204, 0.665015, 5.826018]]}, "relaxed_by_dft_angstrom": {"symbols": ["Ni", "Ni", "Ni", "Ni", "Ni", "Ni", "Ni", "Ni", "Ni", "Ni", "Ni", "Ni", "Ni", "Ni", "Ni", "Ni", "Ni", "Ni", "Ni", "Ni", "Ni", "Ni", "Ni", "Ni", "Ni", "Ni", "Ni", "Ni", "Ni", "Ni", "Ni", "Ni", "Ni", "Ni", "Ni", "Ni", "Ni", "Ni", "Ni", "Ni", "Ni", "Ni", "Ni", "Ni", "Ni", "Ni", "Ni", "Ni", "Ni", "Ni", "Ni", "Ni", "Ni", "Ni", "Ni", "Ni", "Ni", "Ni", "Ni", "Ni", "Ni", "Ni", "Ni", "Ni", "Ni", "Ni", "Ni", "Ni", "Ni", "Ni", "Ni", "Ni", "Ni", "Ni", "Ni", "Ni", "Ni", "Ni", "Ni", "Ni", "Ni", "Ni", "Ni", "Ni", "Ni", "Ni", "Ni", "Ni", "Ni", "Ni", "Ni", "Ni", "Ni", "Ni", "Ni", "Ni", "S"], "cell": [[7.378801, 0.0, 0.0], [0.0, 7.378801, 0.0], [0.0, 0.0, 19.057389]], "positions": [[3.075204, 4.966517, 14.39889], [4.307458, 1.284649, 15.426678], [3.075204, 3.260583, 15.905304], [4.306872, 5.380339, 16.412173], [3.075204, 7.381089, 17.029635], [4.306834, 2.062224, 17.655707], [3.075204, 4.131923, 18.167841], [4.306114, 6.15894, 18.752907], [0.613377, 0.81957, 0.296155], [1.839227, 2.909209, 0.841668], [0.610849, 4.940277, 1.442568], [1.846087, 6.951634, 1.996734], [0.602337, 1.681208, 2.53775], [1.831807, 3.724622, 3.157639], [0.611263, 5.703396, 3.837158], [1.777696, 0.446395, 4.18377], [1.845218, 6.95135, 13.919881], [3.075204, 1.686484, 13.404993], [1.843252, 3.687035, 12.786726], [3.075204, 5.73676, 12.185154], [1.844112, 0.439756, 11.65403], [3.075204, 2.47616, 11.065646], [1.84201, 4.503167, 10.468306], [3.075204, 6.563983, 9.962105], [1.837389, 1.254261, 9.352161], [3.075204, 3.278761, 8.740127], [1.832773, 5.326611, 8.209762], [3.075204, -0.038564, 7.756252], [1.810903, 2.093465, 6.968211], [3.075204, 4.186956, 6.455512], [1.811172, 6.152234, 5.91068], [3.075204, 2.583755, 4.802487], [5.537419, 4.973908, 14.388794], [6.764605, 1.282185, 15.426335], [5.535728, 3.265444, 15.899542], [6.764605, 5.385341, 16.412838], [5.535181, 7.381537, 17.037245], [6.764605, 2.06359, 17.655803], [5.535975, 4.13748, 18.165238], [6.764605, 6.167328, 18.769755], [3.075204, 0.818955, 0.282326], [4.311181, 2.909209, 0.841668], [3.075204, 4.932835, 1.434646], [4.304322, 6.951634, 1.996734], [3.075204, 1.686072, 2.510991], [4.318602, 3.724622, 3.157639], [3.075204, 5.691918, 3.808079], [4.372712, 0.446395, 4.18377], [4.305191, 6.95135, 13.919881], [5.536633, 1.690202, 13.40078], [4.307157, 3.687035, 12.786726], [5.534353, 5.750675, 12.158106], [4.306297, 0.439756, 11.65403], [5.538671, 2.477909, 11.052836], [4.308399, 4.503167, 10.468306], [5.535496, 6.588636, 9.901756], [4.31302, 1.254261, 9.352161], [5.540843, 3.280271, 8.716299], [4.317635, 5.326611, 8.209762], [5.56818, 0.026621, 7.605129], [4.339505, 2.093465, 6.968211], [5.539388, 4.15684, 6.419883], [4.339237, 6.152234, 5.91068], [5.557057, 2.48485, 4.822731], [0.612989, 4.973908, 14.388794], [1.84295, 1.284649, 15.426678], [0.614681, 3.265444, 15.899542], [1.843536, 5.380339, 16.412173], [0.615227, 7.381537, 17.037245], [1.843575, 2.062224, 17.655707], [0.614433, 4.13748, 18.165238], [1.844295, 6.15894, 18.752907], [5.537032, 0.81957, 0.296155], [6.764605, 2.913709, 0.839236], [5.539559, 4.940277, 1.442568], [6.764605, 6.968489, 2.060013], [5.548071, 1.681208, 2.53775], [6.764605, 3.728806, 3.168525], [5.539145, 5.703396, 3.837158], [6.764605, 0.46362, 4.33094], [6.764605, 6.955407, 13.909913], [0.613776, 1.690202, 13.40078], [6.764605, 3.692321, 12.777685], [0.616055, 5.750675, 12.158106], [6.764605, 0.442798, 11.638711], [0.611737, 2.477909, 11.052836], [6.764605, 4.516682, 10.459317], [0.614913, 6.588636, 9.901756], [6.764605, 1.259093, 9.309672], [0.609566, 3.280271, 8.716299], [6.764605, 5.34499, 8.178282], [0.582228, 0.026621, 7.605129], [6.764605, 2.042145, 6.909798], [0.61102, 4.15684, 6.419883], [6.764605, 6.152282, 5.906908], [0.593351, 2.48485, 4.822731], [3.075204, 0.668781, 5.828995]]}}, {"cell": "Σ9(221) tilt boundary with one S", "site": "in place of one Ni, 0.1 Å from site 1, with like sites only 2.46 Å apart, 10 neighbours at 2.21–2.62 Å and the next at 3.35", "energy_from_the_grain_eV": -1.188, "dft_version": "0.2.0", "k_mesh": [5, 5, 2], "energy_eV": -556199.6503286901, "stress_GPa": [[1.007, 0.017, 0.0049], [0.017, -0.208, 0.3897], [0.0049, 0.3897, -0.119]], "total_site_moment_bohr_magnetons": 74.51, "start_made_by": "relaxation in the learned potential PET-OMat", "start_angstrom": {"symbols": ["Ni", "Ni", "Ni", "Ni", "Ni", "Ni", "Ni", "Ni", "Ni", "Ni", "Ni", "Ni", "Ni", "Ni", "Ni", "Ni", "Ni", "Ni", "Ni", "Ni", "Ni", "Ni", "Ni", "Ni", "Ni", "Ni", "Ni", "Ni", "Ni", "Ni", "Ni", "Ni", "Ni", "Ni", "Ni", "Ni", "Ni", "Ni", "Ni", "Ni", "Ni", "Ni", "Ni", "Ni", "Ni", "Ni", "Ni", "Ni", "Ni", "Ni", "Ni", "Ni", "Ni", "Ni", "Ni", "Ni", "Ni", "Ni", "Ni", "Ni", "Ni", "Ni", "Ni", "S", "Ni", "Ni", "Ni", "Ni", "Ni", "Ni", "Ni", "Ni", "Ni", "Ni", "Ni", "Ni", "Ni", "Ni", "Ni", "Ni", "Ni", "Ni", "Ni", "Ni", "Ni", "Ni", "Ni", "Ni", "Ni", "Ni", "Ni", "Ni", "Ni", "Ni", "Ni", "Ni"], "cell": [[7.378801, 0.0, 0.0], [0.0, 7.378801, 0.0], [0.0, 0.0, 19.057389]], "positions": [[3.077608, 4.946366, 14.375852], [4.304708, 1.282878, 15.434087], [3.075499, 3.274009, 15.93829], [4.305603, 5.402465, 16.422688], [3.074589, 7.400284, 17.075919], [4.304859, 2.083472, 17.697252], [3.078042, 4.160398, 18.209185], [4.30588, 6.192124, 18.813089], [0.615048, 0.850135, 0.33867], [1.846455, 2.939761, 0.890299], [0.606709, 4.970585, 1.489679], [1.8455, 7.003003, 2.085436], [0.633005, 1.698422, 2.596186], [1.83785, 3.773983, 3.208029], [0.618951, 5.767405, 3.849981], [1.850075, 0.477535, 4.377127], [1.84665, 6.939755, 13.894514], [3.076113, 1.668094, 13.37909], [1.846738, 3.670139, 12.745733], [3.078296, 5.729243, 12.126774], [1.846487, 0.416872, 11.604981], [3.076537, 2.449986, 11.006007], [1.84705, 4.485318, 10.422205], [3.0831, 6.565068, 9.857078], [1.845647, 1.218986, 9.270313], [3.078212, 3.246795, 8.664044], [1.84839, 5.33572, 8.168315], [3.077937, 0.003402, 7.534083], [1.84062, 2.001308, 6.905753], [3.067073, 4.147526, 6.425561], [1.843557, 6.127427, 5.902311], [2.981197, 2.509557, 4.849553], [5.534712, 4.944562, 14.374666], [6.762088, 1.282657, 15.432859], [5.533437, 3.275138, 15.94216], [6.763211, 5.401812, 16.420082], [5.533946, 7.403351, 17.077898], [6.763385, 2.082487, 17.692678], [5.533551, 4.161015, 18.214175], [6.760896, 6.190215, 18.806398], [3.075318, 0.852016, 0.345199], [4.306145, 2.9385, 0.918761], [3.08397, 4.969929, 1.502949], [4.301413, 7.020868, 2.102867], [3.063791, 1.704108, 2.610178], [4.30795, 3.759505, 3.310796], [3.075823, 5.782519, 3.854582], [4.305043, 0.559719, 4.448778], [4.306933, 6.942425, 13.893949], [5.534568, 1.671463, 13.37731], [4.306081, 3.671536, 12.737097], [5.535127, 5.729279, 12.124069], [4.307244, 0.422757, 11.603266], [5.534937, 2.453383, 10.99557], [4.308638, 4.482708, 10.40119], [5.535952, 6.563134, 9.856619], [4.30727, 1.227078, 9.254516], [5.531226, 3.248513, 8.613229], [4.323511, 5.311174, 8.125997], [5.534376, -0.009525, 7.546309], [4.296848, 1.980583, 6.821623], [5.529896, 4.048485, 6.159288], [4.308742, 6.123661, 5.895156], [5.65357, 2.336261, 4.831971], [0.615437, 4.946511, 14.375735], [1.845108, 1.280981, 15.430647], [0.614267, 3.272734, 15.934961], [1.845844, 5.399845, 16.419882], [0.616043, 7.399116, 17.073557], [1.845323, 2.081513, 17.686024], [0.613588, 4.159935, 18.203746], [1.846529, 6.184884, 18.810482], [5.53396, 0.854599, 0.353132], [6.763467, 2.937465, 0.907272], [5.529537, 4.971623, 1.509201], [6.767536, 7.008857, 2.085264], [5.537139, 1.707625, 2.630014], [6.746807, 3.772508, 3.266962], [5.529948, 5.810409, 3.846797], [6.784927, 0.476235, 4.400791], [6.764403, 6.940941, 13.896334], [0.615626, 1.667653, 13.380435], [6.764894, 3.670924, 12.739749], [0.614434, 5.72865, 12.127845], [6.764202, 0.421718, 11.606993], [0.61609, 2.449757, 11.010294], [6.761146, 4.482076, 10.406063], [0.610168, 6.563029, 9.859346], [6.762512, 1.225464, 9.264198], [0.614685, 3.249295, 8.675783], [6.749279, 5.306879, 8.130637], [0.612049, -0.001782, 7.538737], [6.767383, 1.986247, 6.874737], [0.640171, 4.141514, 6.43336], [6.762099, 6.106034, 5.902316], [0.616917, 2.490894, 4.846386]]}, "relaxed_by_dft_angstrom": {"symbols": ["Ni", "Ni", "Ni", "Ni", "Ni", "Ni", "Ni", "Ni", "Ni", "Ni", "Ni", "Ni", "Ni", "Ni", "Ni", "Ni", "Ni", "Ni", "Ni", "Ni", "Ni", "Ni", "Ni", "Ni", "Ni", "Ni", "Ni", "Ni", "Ni", "Ni", "Ni", "Ni", "Ni", "Ni", "Ni", "Ni", "Ni", "Ni", "Ni", "Ni", "Ni", "Ni", "Ni", "Ni", "Ni", "Ni", "Ni", "Ni", "Ni", "Ni", "Ni", "Ni", "Ni", "Ni", "Ni", "Ni", "Ni", "Ni", "Ni", "Ni", "Ni", "Ni", "Ni", "S", "Ni", "Ni", "Ni", "Ni", "Ni", "Ni", "Ni", "Ni", "Ni", "Ni", "Ni", "Ni", "Ni", "Ni", "Ni", "Ni", "Ni", "Ni", "Ni", "Ni", "Ni", "Ni", "Ni", "Ni", "Ni", "Ni", "Ni", "Ni", "Ni", "Ni", "Ni", "Ni"], "cell": [[7.378801, 0.0, 0.0], [0.0, 7.378801, 0.0], [0.0, 0.0, 19.057389]], "positions": [[3.076401, 4.947254, 14.374817], [4.305872, 1.285131, 15.431731], [3.076225, 3.275709, 15.934892], [4.305391, 5.404153, 16.419074], [3.074389, 7.401925, 17.072597], [4.305457, 2.08457, 17.691396], [3.078054, 4.162516, 18.203614], [4.30639, 6.193669, 18.805118], [0.615737, 0.852353, 0.336886], [1.847057, 2.943027, 0.888414], [0.60615, 4.9712, 1.489401], [1.846025, 7.006249, 2.087481], [0.634117, 1.702263, 2.594177], [1.842273, 3.77871, 3.208246], [0.619244, 5.772448, 3.850657], [1.850531, 0.479357, 4.376873], [1.845493, 6.939766, 13.897123], [3.075528, 1.667129, 13.379717], [1.845589, 3.669721, 12.74602], [3.07651, 5.729689, 12.128629], [1.845359, 0.41712, 11.607976], [3.075059, 2.448081, 11.007919], [1.846257, 4.484725, 10.422078], [3.080159, 6.564279, 9.859201], [1.845077, 1.218611, 9.268886], [3.077698, 3.24842, 8.669164], [1.845917, 5.335406, 8.166342], [3.078562, -0.00066, 7.534304], [1.842565, 1.995048, 6.900796], [3.061461, 4.141448, 6.425939], [1.843196, 6.124806, 5.901441], [2.999055, 2.50385, 4.84411], [5.534353, 4.946295, 14.375107], [6.763763, 1.284439, 15.430703], [5.534825, 3.276166, 15.938443], [6.76442, 5.40338, 16.417498], [5.53456, 7.405175, 17.07449], [6.764735, 2.083568, 17.688276], [5.534525, 4.163435, 18.206567], [6.762654, 6.192178, 18.801043], [3.076504, 0.85334, 0.341294], [4.308527, 2.937178, 0.908109], [3.086401, 4.971333, 1.497301], [4.303749, 7.014685, 2.092508], [3.062684, 1.705205, 2.604148], [4.303462, 3.766322, 3.275779], [3.0776, 5.785063, 3.854108], [4.298076, 0.536435, 4.433311], [4.305546, 6.941293, 13.895896], [5.534542, 1.668641, 13.376852], [4.304805, 3.669875, 12.741576], [5.534289, 5.728697, 12.127123], [4.305488, 0.421145, 11.605965], [5.534328, 2.449646, 11.001374], [4.307309, 4.481068, 10.411684], [5.534704, 6.561789, 9.862686], [4.306407, 1.223193, 9.25734], [5.532205, 3.247705, 8.638031], [4.318179, 5.311726, 8.138227], [5.533822, -0.0117, 7.546861], [4.290194, 1.982876, 6.852091], [5.528817, 4.057086, 6.24846], [4.310676, 6.110503, 5.896284], [5.617471, 2.357922, 4.845324], [0.614782, 4.947309, 14.374703], [1.845946, 1.283598, 15.430841], [0.615595, 3.275017, 15.933446], [1.845936, 5.403775, 16.41531], [0.617163, 7.400779, 17.071223], [1.846137, 2.083715, 17.685088], [0.61483, 4.162113, 18.200808], [1.847048, 6.186206, 18.812446], [5.535623, 0.854589, 0.348384], [6.762789, 2.937081, 0.899718], [5.532354, 4.968155, 1.494452], [6.768042, 7.005862, 2.080383], [5.536868, 1.701851, 2.616813], [6.75812, 3.77222, 3.249081], [5.532874, 5.807922, 3.838037], [6.792153, 0.478553, 4.394895], [6.763628, 6.94033, 13.896326], [0.615578, 1.666771, 13.3804], [6.764283, 3.669586, 12.743077], [0.614287, 5.729415, 12.128776], [6.763841, 0.420412, 11.607783], [0.615541, 2.448146, 11.010636], [6.760963, 4.481338, 10.414521], [0.610821, 6.563052, 9.859813], [6.762109, 1.222314, 9.263054], [0.614202, 3.250748, 8.678284], [6.751669, 5.31091, 8.140766], [0.611113, -0.002588, 7.53671], [6.776742, 1.990927, 6.887609], [0.634776, 4.138219, 6.431798], [6.758167, 6.101021, 5.899501], [0.628704, 2.490491, 4.843783]]}}, {"cell": "Σ9(221) tilt boundary with one S", "site": "in place of one Ni, 0.2 Å from site 2, with like sites only 2.46 Å apart, 10 neighbours at 2.22–2.75 Å and the next at 3.17", "energy_from_the_grain_eV": -0.983, "dft_version": "0.2.0", "k_mesh": [5, 5, 2], "energy_eV": -556199.4472396427, "stress_GPa": [[1.0776, -0.0047, -0.0055], [-0.0047, -0.3349, -0.846], [-0.0055, -0.846, -0.5158]], "total_site_moment_bohr_magnetons": 74.67, "start_made_by": "relaxation in the learned potential PET-OMat", "start_angstrom": {"symbols": ["Ni", "Ni", "Ni", "Ni", "Ni", "Ni", "Ni", "Ni", "Ni", "Ni", "Ni", "Ni", "Ni", "Ni", "Ni", "Ni", "Ni", "Ni", "Ni", "Ni", "Ni", "Ni", "Ni", "Ni", "Ni", "Ni", "Ni", "Ni", "Ni", "Ni", "Ni", "Ni", "Ni", "Ni", "Ni", "Ni", "Ni", "Ni", "Ni", "Ni", "Ni", "Ni", "Ni", "Ni", "Ni", "Ni", "Ni", "Ni", "Ni", "Ni", "Ni", "Ni", "Ni", "Ni", "Ni", "Ni", "Ni", "Ni", "Ni", "Ni", "Ni", "Ni", "Ni", "Ni", "Ni", "Ni", "S", "Ni", "Ni", "Ni", "Ni", "Ni", "Ni", "Ni", "Ni", "Ni", "Ni", "Ni", "Ni", "Ni", "Ni", "Ni", "Ni", "Ni", "Ni", "Ni", "Ni", "Ni", "Ni", "Ni", "Ni", "Ni", "Ni", "Ni", "Ni", "Ni"], "cell": [[7.378801, 0.0, 0.0], [0.0, 7.378801, 0.0], [0.0, 0.0, 19.057389]], "positions": [[3.083433, 4.904029, 14.341148], [4.30856, 1.372816, 15.403346], [3.122422, 3.359592, 15.984896], [4.310571, 5.483683, 16.380843], [3.083446, 7.485416, 17.045282], [4.312384, 2.131019, 17.698537], [3.08867, 4.23328, 18.209505], [4.304564, 6.252846, 18.786948], [0.621142, 0.883979, 0.347202], [1.843114, 2.978543, 0.885322], [0.617171, 5.007387, 1.451646], [1.847377, 7.033304, 2.080987], [0.617868, 1.717891, 2.605134], [1.845105, 3.782014, 3.205649], [0.616971, 5.782162, 3.830483], [1.845612, 0.494926, 4.391296], [1.821894, 6.874546, 14.011963], [3.072833, 1.587658, 13.340588], [1.84941, 3.598337, 12.732582], [3.073259, 5.696243, 12.142375], [1.846167, 0.347194, 11.616394], [3.072783, 2.396158, 10.993304], [1.842017, 4.452445, 10.43508], [3.074774, 6.533001, 9.863732], [1.843809, 1.182207, 9.258685], [3.072828, 3.22306, 8.672083], [1.844091, 5.309893, 8.165782], [3.075169, -0.017233, 7.52447], [1.844257, 1.98225, 6.872098], [3.073535, 4.123278, 6.425533], [1.843102, 6.1017, 5.889515], [3.074089, 2.497736, 4.83696], [5.508119, 4.8995, 14.339612], [6.768219, 1.338804, 15.392317], [5.572781, 3.348453, 15.983515], [6.732826, 5.557053, 16.362411], [5.522885, 7.481373, 17.062893], [6.755259, 2.110851, 17.721461], [5.52394, 4.234994, 18.212335], [6.767022, 6.247405, 18.78202], [3.077642, 0.88948, 0.33981], [4.307277, 2.969641, 0.897015], [3.076601, 5.010904, 1.474856], [4.304993, 7.034967, 2.086735], [3.075202, 1.718218, 2.604734], [4.306682, 3.781557, 3.213379], [3.075245, 5.783133, 3.835964], [4.305277, 0.496903, 4.391813], [4.303048, 6.921108, 13.949254], [5.536199, 1.58818, 13.338778], [4.301254, 3.601216, 12.732842], [5.53264, 5.693946, 12.137923], [4.304415, 0.36532, 11.60054], [5.534719, 2.397184, 10.992944], [4.303447, 4.450194, 10.424215], [5.533595, 6.53249, 9.861419], [4.304319, 1.187922, 9.253315], [5.535679, 3.223694, 8.672454], [4.30408, 5.30935, 8.158345], [5.534595, -0.017117, 7.52358], [4.304762, 1.986231, 6.870934], [5.535799, 4.123514, 6.426239], [4.304987, 6.101302, 5.887221], [5.536651, 2.498005, 4.838447], [0.613595, 4.664014, 14.515772], [1.831715, 1.414634, 15.391809], [0.556864, 3.140309, 16.098373], [1.886776, 5.53666, 16.370146], [0.626901, 7.459912, 17.059943], [1.864699, 2.133175, 17.702099], [0.61499, 4.233711, 18.095426], [1.849394, 6.244502, 18.781985], [5.534802, 0.885214, 0.350561], [6.76913, 2.977762, 0.89025], [5.536826, 5.013093, 1.474135], [6.767978, 7.033457, 2.083069], [5.538215, 1.717616, 2.608729], [6.767514, 3.782771, 3.206413], [5.536533, 5.784425, 3.835135], [6.766139, 0.495139, 4.393466], [6.780349, 6.854335, 13.978567], [0.611298, 1.559045, 13.301279], [6.755567, 3.602044, 12.729835], [0.618742, 5.66015, 12.223004], [6.762261, 0.346595, 11.610402], [0.614241, 2.395081, 10.992898], [6.767426, 4.453593, 10.433992], [0.615656, 6.521984, 9.89011], [6.764605, 1.182533, 9.25774], [0.615081, 3.22218, 8.675745], [6.765207, 5.309981, 8.165108], [0.615428, -0.021339, 7.535287], [6.765807, 1.98276, 6.87236], [0.615646, 4.121449, 6.429487], [6.767007, 6.100813, 5.889201], [0.616139, 2.498811, 4.83671]]}, "relaxed_by_dft_angstrom": {"symbols": ["Ni", "Ni", "Ni", "Ni", "Ni", "Ni", "Ni", "Ni", "Ni", "Ni", "Ni", "Ni", "Ni", "Ni", "Ni", "Ni", "Ni", "Ni", "Ni", "Ni", "Ni", "Ni", "Ni", "Ni", "Ni", "Ni", "Ni", "Ni", "Ni", "Ni", "Ni", "Ni", "Ni", "Ni", "Ni", "Ni", "Ni", "Ni", "Ni", "Ni", "Ni", "Ni", "Ni", "Ni", "Ni", "Ni", "Ni", "Ni", "Ni", "Ni", "Ni", "Ni", "Ni", "Ni", "Ni", "Ni", "Ni", "Ni", "Ni", "Ni", "Ni", "Ni", "Ni", "Ni", "Ni", "Ni", "S", "Ni", "Ni", "Ni", "Ni", "Ni", "Ni", "Ni", "Ni", "Ni", "Ni", "Ni", "Ni", "Ni", "Ni", "Ni", "Ni", "Ni", "Ni", "Ni", "Ni", "Ni", "Ni", "Ni", "Ni", "Ni", "Ni", "Ni", "Ni", "Ni"], "cell": [[7.378801, 0.0, 0.0], [0.0, 7.378801, 0.0], [0.0, 0.0, 19.057389]], "positions": [[3.089444, 4.907089, 14.340852], [4.308833, 1.352996, 15.416557], [3.105089, 3.34731, 15.969813], [4.308604, 5.485371, 16.382197], [3.084061, 7.479621, 17.065665], [4.309356, 2.125092, 17.699384], [3.09105, 4.234358, 18.205611], [4.306649, 6.246978, 18.79305], [0.619015, 0.885951, 0.352546], [1.843455, 2.980517, 0.887381], [0.617362, 5.006299, 1.460558], [1.847013, 7.032488, 2.085856], [0.617813, 1.719751, 2.605435], [1.845256, 3.779077, 3.213567], [0.616877, 5.778142, 3.833291], [1.846639, 0.494736, 4.386065], [1.832545, 6.872553, 13.983016], [3.074329, 1.593377, 13.350142], [1.848257, 3.603681, 12.731615], [3.071539, 5.690343, 12.134759], [1.846181, 0.356179, 11.614545], [3.07405, 2.400016, 10.99877], [1.841802, 4.449319, 10.428828], [3.073724, 6.531515, 9.863183], [1.843916, 1.185553, 9.261918], [3.072719, 3.223312, 8.66987], [1.843777, 5.306896, 8.162411], [3.074615, -0.01622, 7.530516], [1.844264, 1.982678, 6.874673], [3.073486, 4.125713, 6.415147], [1.842636, 6.109271, 5.892414], [3.075644, 2.489478, 4.840448], [5.516331, 4.904915, 14.340475], [6.771632, 1.336737, 15.405054], [5.530042, 3.344949, 15.970872], [6.728048, 5.561638, 16.358063], [5.526891, 7.478198, 17.070877], [6.751833, 2.122212, 17.715119], [5.526449, 4.234903, 18.207735], [6.767677, 6.243031, 18.788505], [3.07744, 0.888134, 0.344598], [4.307567, 2.972656, 0.893023], [3.076305, 5.008175, 1.479821], [4.306382, 7.032365, 2.086276], [3.074802, 1.720407, 2.602261], [4.306555, 3.778077, 3.217491], [3.075812, 5.780172, 3.840583], [4.30668, 0.496051, 4.380323], [4.302612, 6.914492, 13.934562], [5.533699, 1.591454, 13.347168], [4.303414, 3.602465, 12.736745], [5.533832, 5.690076, 12.133752], [4.303083, 0.367739, 11.603669], [5.532806, 2.400251, 10.998356], [4.302899, 4.447565, 10.421533], [5.533512, 6.531521, 9.862469], [4.303976, 1.18932, 9.256672], [5.535354, 3.223726, 8.670028], [4.30408, 5.306255, 8.155964], [5.534371, -0.01621, 7.53024], [4.304955, 1.987611, 6.874024], [5.535244, 4.125986, 6.415163], [4.304795, 6.110961, 5.891171], [5.537173, 2.489737, 4.840706], [0.616106, 4.717582, 14.492515], [1.834086, 1.358554, 15.405213], [0.598296, 3.143181, 16.056793], [1.887673, 5.55606, 16.360713], [0.621171, 7.451138, 17.074916], [1.865125, 2.128449, 17.711551], [0.618517, 4.236065, 18.103562], [1.84824, 6.241386, 18.789444], [5.536492, 0.887141, 0.3476], [6.771077, 2.979303, 0.888543], [5.537897, 5.008792, 1.479208], [6.767085, 7.032785, 2.0862], [5.538644, 1.720162, 2.603346], [6.767765, 3.779195, 3.213086], [5.536425, 5.780831, 3.840079], [6.766903, 0.494872, 4.385871], [6.772174, 6.868124, 13.974624], [0.613584, 1.559148, 13.30917], [6.758788, 3.603966, 12.731243], [0.614491, 5.663314, 12.206972], [6.761238, 0.355713, 11.612605], [0.614063, 2.399703, 10.997983], [6.765175, 4.44976, 10.429162], [0.614684, 6.521303, 9.889661], [6.763929, 1.18563, 9.261545], [0.614617, 3.222152, 8.671964], [6.764642, 5.306971, 8.16248], [0.615148, -0.020353, 7.540997], [6.765755, 1.982585, 6.87453], [0.61505, 4.124806, 6.419188], [6.767093, 6.109247, 5.89234], [0.616936, 2.490969, 4.841239]]}}, {"cell": "clean Σ5(100) twist boundary", "dft_version": "0.2.0", "k_mesh": [4, 4, 2], "energy_eV": -584519.1276178955, "stress_GPa": [[1.8382, 0.0, -0.0], [0.0, 1.8382, -0.0], [-0.0, -0.0, 0.2944]], "total_site_moment_bohr_magnetons": 81.76, "start_made_by": "relaxation in the learned potential PET-OMat", "start_angstrom": {"symbols": ["Ni", "Ni", "Ni", "Ni", "Ni", "Ni", "Ni", "Ni", "Ni", "Ni", "Ni", "Ni", "Ni", "Ni", "Ni", "Ni", "Ni", "Ni", "Ni", "Ni", "Ni", "Ni", "Ni", "Ni", "Ni", "Ni", "Ni", "Ni", "Ni", "Ni", "Ni", "Ni", "Ni", "Ni", "Ni", "Ni", "Ni", "Ni", "Ni", "Ni", "Ni", "Ni", "Ni", "Ni", "Ni", "Ni", "Ni", "Ni", "Ni", "Ni", "Ni", "Ni", "Ni", "Ni", "Ni", "Ni", "Ni", "Ni", "Ni", "Ni", "Ni", "Ni", "Ni", "Ni", "Ni", "Ni", "Ni", "Ni", "Ni", "Ni", "Ni", "Ni", "Ni", "Ni", "Ni", "Ni", "Ni", "Ni", "Ni", "Ni", "Ni", "Ni", "Ni", "Ni", "Ni", "Ni", "Ni", "Ni", "Ni", "Ni", "Ni", "Ni", "Ni", "Ni", "Ni", "Ni", "Ni", "Ni", "Ni", "Ni"], "cell": [[7.378801, -2.4596, 0.0], [2.4596, 7.378801, 0.0], [0.0, 0.0, 17.910358]], "positions": [[7.440753, 2.481685, 14.490384], [2.401467, 2.464454, 14.490384], [2.470125, 4.872627, 14.490384], [4.92111, 2.47307, 14.270208], [7.372094, 0.073512, 14.490384], [8.627154, 3.716359, 16.165516], [3.704799, 3.686226, 16.165516], [6.13742, 1.259913, 16.165516], [1.215066, 1.22978, 16.165516], [8.61051, 1.243269, 16.227133], [7.38071, -2.446131, 0.010575], [7.368825, 0.003515, 0.010575], [7.370756, 2.484954, 0.010575], [2.471463, 2.461185, 0.010575], [2.473394, 4.942624, 0.010575], [1.215066, 1.22978, 1.765991], [8.61051, 1.243269, 1.704374], [8.627154, 3.716359, 1.765991], [3.704799, 3.686226, 1.765991], [6.13742, 1.259913, 1.765991], [2.401467, 2.464454, 3.441123], [2.470125, 4.872627, 3.441123], [7.38071, -2.446131, 3.661299], [7.372094, 0.073512, 3.441123], [7.440753, 2.481685, 3.441123], [2.750388, 5.713415, 12.396301], [7.091832, -0.767276, 12.396301], [6.599965, 2.761948, 12.396301], [8.61051, 1.243269, 12.616478], [3.242254, 2.184191, 12.396301], [6.909568, 1.00253, 10.72117], [1.472448, 2.001927, 10.72117], [8.369771, 2.944212, 10.72117], [2.932652, 3.943609, 10.72117], [7.38071, -2.446131, 10.659552], [8.61051, 1.243269, 8.965753], [3.184296, 2.223574, 8.965753], [2.711005, 5.655456, 8.965753], [7.131214, -0.709317, 8.965753], [6.657924, 2.722565, 8.965753], [2.932652, 3.943609, 7.210337], [4.92111, 2.47307, 7.271954], [6.909568, 1.00253, 7.210337], [1.472448, 2.001927, 7.210337], [8.369771, 2.944212, 7.210337], [7.091832, -0.767276, 5.535205], [6.599965, 2.761948, 5.535205], [8.61051, 1.243269, 5.315029], [3.242254, 2.184191, 5.535205], [2.750388, 5.713415, 5.535205], [2.521552, 0.022085, 14.490384], [7.320667, 4.924054, 14.490384], [4.929725, -0.046574, 14.490384], [7.38071, -2.446131, 14.270208], [4.912494, 4.992713, 14.490384], [3.707953, 1.256759, 16.165516], [6.164399, -1.232974, 16.165516], [3.67782, 6.179113, 16.165516], [6.134266, 3.68938, 16.165516], [3.69131, -1.216331, 16.227133], [4.92111, 2.47307, 0.010575], [4.909225, 4.922716, 0.010575], [2.451556, 0.025354, 0.010575], [7.390664, 4.920785, 0.010575], [4.932995, 0.023423, 0.010575], [6.134266, 3.68938, 1.765991], [3.69131, -1.216331, 1.704374], [3.707953, 1.256759, 1.765991], [6.164399, -1.232974, 1.765991], [3.67782, 6.179113, 1.765991], [7.320667, 4.924054, 3.441123], [4.929725, -0.046574, 3.441123], [4.92111, 2.47307, 3.661299], [4.912494, 4.992713, 3.441123], [2.521552, 0.022085, 3.441123], [5.209988, 0.794214, 12.396301], [4.632232, 4.151925, 12.396301], [1.680764, 0.302347, 12.396301], [3.69131, -1.216331, 12.616478], [8.161455, 4.643792, 12.396301], [4.449968, 5.921731, 10.72117], [6.391649, 4.461528, 10.72117], [3.450571, 0.484611, 10.72117], [5.392252, -0.975592, 10.72117], [4.92111, 2.47307, 10.659552], [3.69131, -1.216331, 8.965753], [8.103496, 4.683174, 8.965753], [5.170605, 0.736255, 8.965753], [4.671614, 4.209884, 8.965753], [1.738723, 0.262965, 8.965753], [5.392252, -0.975592, 7.210337], [7.38071, -2.446131, 7.271954], [4.449968, 5.921731, 7.210337], [6.391649, 4.461528, 7.210337], [3.450571, 0.484611, 7.210337], [4.632232, 4.151925, 5.535205], [1.680764, 0.302347, 5.535205], [3.69131, -1.216331, 5.315029], [8.161455, 4.643792, 5.535205], [5.209988, 0.794214, 5.535205]]}, "relaxed_by_dft_angstrom": {"symbols": ["Ni", "Ni", "Ni", "Ni", "Ni", "Ni", "Ni", "Ni", "Ni", "Ni", "Ni", "Ni", "Ni", "Ni", "Ni", "Ni", "Ni", "Ni", "Ni", "Ni", "Ni", "Ni", "Ni", "Ni", "Ni", "Ni", "Ni", "Ni", "Ni", "Ni", "Ni", "Ni", "Ni", "Ni", "Ni", "Ni", "Ni", "Ni", "Ni", "Ni", "Ni", "Ni", "Ni", "Ni", "Ni", "Ni", "Ni", "Ni", "Ni", "Ni", "Ni", "Ni", "Ni", "Ni", "Ni", "Ni", "Ni", "Ni", "Ni", "Ni", "Ni", "Ni", "Ni", "Ni", "Ni", "Ni", "Ni", "Ni", "Ni", "Ni", "Ni", "Ni", "Ni", "Ni", "Ni", "Ni", "Ni", "Ni", "Ni", "Ni", "Ni", "Ni", "Ni", "Ni", "Ni", "Ni", "Ni", "Ni", "Ni", "Ni", "Ni", "Ni", "Ni", "Ni", "Ni", "Ni", "Ni", "Ni", "Ni", "Ni"], "cell": [[7.378801, -2.4596, 0.0], [2.4596, 7.378801, 0.0], [0.0, 0.0, 17.910358]], "positions": [[7.438631, 2.476388, 14.48722], [2.403589, 2.469751, 14.48722], [2.464828, 4.874749, 14.48722], [4.92111, 2.47307, 14.270593], [7.377391, 0.07139, 14.48722], [8.626785, 3.713868, 16.164908], [3.702307, 3.686595, 16.164908], [6.139912, 1.259544, 16.164908], [1.215434, 1.232271, 16.164908], [8.61051, 1.24327, 16.226609], [7.38071, -2.446131, 0.010574], [7.368129, 0.004478, 0.010574], [7.371718, 2.485651, 0.010574], [2.470501, 2.460488, 0.010574], [2.474091, 4.941661, 0.010574], [1.215434, 1.232271, 1.766598], [8.61051, 1.24327, 1.704898], [8.626785, 3.713868, 1.766598], [3.702307, 3.686595, 1.766598], [6.139912, 1.259544, 1.766598], [2.403589, 2.469751, 3.444287], [2.464828, 4.874749, 3.444287], [7.38071, -2.446131, 3.660914], [7.377391, 0.07139, 3.444287], [7.438631, 2.476388, 3.444287], [2.744877, 5.714895, 12.399466], [7.097343, -0.768756, 12.399466], [6.598485, 2.756437, 12.399466], [8.61051, 1.24327, 12.616093], [3.243735, 2.189702, 12.399466], [6.907353, 1.003731, 10.721777], [1.471248, 1.999712, 10.721777], [8.370971, 2.946427, 10.721777], [2.934866, 3.942408, 10.721777], [7.38071, -2.446131, 10.660077], [8.61051, 1.24327, 8.965753], [3.184647, 2.222439, 8.965753], [2.71214, 5.655807, 8.965753], [7.13008, -0.709668, 8.965753], [6.657572, 2.7237, 8.965753], [2.934866, 3.942408, 7.209729], [4.92111, 2.47307, 7.27143], [6.907353, 1.003731, 7.209729], [1.471248, 1.999712, 7.209729], [8.370971, 2.946427, 7.209729], [7.097343, -0.768756, 5.532041], [6.598485, 2.756437, 5.532041], [8.61051, 1.24327, 5.315414], [3.243735, 2.189702, 5.532041], [2.744877, 5.714895, 5.532041], [2.51943, 0.016788, 14.48722], [7.322789, 4.929351, 14.48722], [4.924429, -0.044452, 14.48722], [7.38071, -2.446131, 14.270593], [4.917791, 4.990591, 14.48722], [3.707585, 1.254267, 16.164908], [6.161908, -1.232606, 16.164908], [3.680312, 6.178745, 16.164908], [6.134635, 3.691872, 16.164908], [3.69131, -1.216331, 16.226609], [4.92111, 2.47307, 0.010574], [4.908528, 4.923678, 0.010574], [2.452518, 0.026051, 0.010574], [7.389702, 4.920088, 0.010574], [4.933691, 0.022461, 0.010574], [6.134635, 3.691872, 1.766598], [3.69131, -1.216331, 1.704898], [3.707585, 1.254267, 1.766598], [6.161908, -1.232606, 1.766598], [3.680312, 6.178745, 1.766598], [7.322789, 4.929351, 3.444287], [4.924429, -0.044452, 3.444287], [4.92111, 2.47307, 3.660914], [4.917791, 4.990591, 3.444287], [2.51943, 0.016788, 3.444287], [5.204477, 0.795695, 12.399466], [4.637742, 4.150444, 12.399466], [1.679284, 0.296837, 12.399466], [3.69131, -1.216331, 12.616093], [8.162935, 4.649302, 12.399466], [4.447753, 5.922931, 10.721777], [6.390448, 4.459313, 10.721777], [3.451771, 0.486826, 10.721777], [5.394467, -0.976792, 10.721777], [4.92111, 2.47307, 10.660077], [3.69131, -1.216331, 8.965753], [8.103848, 4.68204, 8.965753], [5.17174, 0.736607, 8.965753], [4.670479, 4.209532, 8.965753], [1.738372, 0.264099, 8.965753], [5.394467, -0.976792, 7.209729], [7.38071, -2.446131, 7.27143], [4.447753, 5.922931, 7.209729], [6.390448, 4.459313, 7.209729], [3.451771, 0.486826, 7.209729], [4.637742, 4.150444, 5.532041], [1.679284, 0.296837, 5.532041], [3.69131, -1.216331, 5.315414], [8.162935, 4.649302, 5.532041], [5.204477, 0.795695, 5.532041]]}}, {"cell": "Σ5(100) twist boundary with one S", "site": "in place of one Ni, 0.4 Å from site 1, with like sites only 2.27 Å apart, 9 neighbours at 2.17–2.45 Å and the next at 3.13", "energy_from_the_grain_eV": -1.327, "dft_version": "0.2.0", "k_mesh": [4, 4, 2], "energy_eV": -579580.4110247956, "stress_GPa": [[1.8562, -0.0014, 0.2248], [-0.0014, 1.8865, 0.6442], [0.2248, 0.6442, 0.2118]], "total_site_moment_bohr_magnetons": 79.32, "start_made_by": "relaxation in the learned potential PET-OMat", "start_angstrom": {"symbols": ["Ni", "Ni", "Ni", "Ni", "Ni", "Ni", "Ni", "Ni", "Ni", "Ni", "Ni", "Ni", "Ni", "Ni", "Ni", "Ni", "Ni", "Ni", "Ni", "Ni", "Ni", "Ni", "Ni", "Ni", "Ni", "Ni", "S", "Ni", "Ni", "Ni", "Ni", "Ni", "Ni", "Ni", "Ni", "Ni", "Ni", "Ni", "Ni", "Ni", "Ni", "Ni", "Ni", "Ni", "Ni", "Ni", "Ni", "Ni", "Ni", "Ni", "Ni", "Ni", "Ni", "Ni", "Ni", "Ni", "Ni", "Ni", "Ni", "Ni", "Ni", "Ni", "Ni", "Ni", "Ni", "Ni", "Ni", "Ni", "Ni", "Ni", "Ni", "Ni", "Ni", "Ni", "Ni", "Ni", "Ni", "Ni", "Ni", "Ni", "Ni", "Ni", "Ni", "Ni", "Ni", "Ni", "Ni", "Ni", "Ni", "Ni", "Ni", "Ni", "Ni", "Ni", "Ni", "Ni", "Ni", "Ni", "Ni", "Ni"], "cell": [[7.378801, -2.4596, 0.0], [2.4596, 7.378801, 0.0], [0.0, 0.0, 17.910358]], "positions": [[7.344482, 2.237855, 14.506812], [2.349011, 2.273834, 14.458551], [2.411177, 4.712833, 14.483062], [4.869412, 2.384181, 14.333212], [7.269161, -0.204165, 14.235332], [8.532895, 3.51774, 16.172322], [3.616886, 3.515826, 16.182884], [6.08254, 1.053573, 16.146594], [1.126712, 1.073355, 16.164694], [8.527878, 1.030212, 16.187422], [7.294828, -2.609737, 0.010299], [7.295158, -0.16317, 0.013823], [7.307001, 2.30218, 0.00987], [2.395575, 2.293209, 0.011733], [2.383687, 4.76193, 0.014706], [1.149861, 1.077165, 1.758506], [8.555641, 1.076452, 1.721704], [8.552592, 3.555977, 1.785612], [3.62101, 3.522231, 1.774126], [6.066385, 1.099573, 1.758475], [2.318357, 2.286683, 3.512256], [2.416778, 4.754062, 3.471911], [7.331344, -2.530229, 3.634683], [7.308182, -0.080975, 3.418482], [7.361431, 2.286299, 3.430236], [2.810491, 5.835047, 12.469148], [7.191722, -0.495031, 12.107245], [6.72818, 3.044174, 12.481852], [8.659985, 1.327382, 12.594441], [3.357145, 2.365345, 12.411572], [6.995151, 1.224693, 10.70105], [1.57316, 2.167728, 10.678533], [8.454684, 3.161909, 10.769677], [3.006971, 4.114703, 10.726563], [7.472369, -2.280467, 10.648259], [8.691888, 1.436901, 8.964232], [3.281983, 2.386645, 8.974347], [2.786021, 5.82863, 8.975709], [7.205506, -0.536955, 8.923199], [6.739997, 2.907128, 8.972743], [3.011512, 4.112204, 7.230325], [5.00991, 2.63474, 7.267405], [6.969228, 1.184027, 7.209354], [1.556875, 2.164047, 7.231719], [8.442927, 3.11361, 7.194951], [7.176363, -0.615233, 5.589602], [6.671267, 2.951152, 5.485137], [8.642749, 1.340976, 5.350683], [3.322064, 2.386046, 5.553942], [2.818625, 5.835718, 5.496441], [2.412724, -0.191109, 14.528653], [7.220205, 4.710099, 14.434568], [4.805066, -0.187237, 14.495182], [7.315583, -2.680285, 14.424957], [4.839467, 4.827627, 14.540909], [3.629012, 1.086922, 16.17042], [6.079222, -1.400738, 16.140239], [3.608158, 5.996037, 16.22005], [6.066136, 3.510127, 16.191257], [3.632098, -1.400539, 16.237583], [4.846287, 2.29352, 0.013182], [4.840137, 4.75212, 0.026435], [2.391326, -0.134944, 0.017102], [7.326842, 4.7502, 0.016407], [4.864271, -0.147698, 0.009381], [6.075837, 3.53238, 1.756018], [3.641722, -1.377207, 1.713814], [3.634731, 1.097747, 1.785857], [6.081758, -1.3913, 1.780306], [3.602139, 6.021071, 1.746386], [7.236225, 4.749332, 3.510206], [4.870467, -0.162, 3.474847], [4.873966, 2.393174, 3.63399], [4.850811, 4.839688, 3.400154], [2.436874, -0.175486, 3.424743], [5.378552, 0.921489, 12.509095], [4.719172, 4.310643, 12.363574], [1.570418, 0.626184, 12.56799], [3.666423, -1.079458, 12.602025], [8.334153, 5.028478, 12.462964], [4.49936, 6.118232, 10.756633], [6.485185, 4.65604, 10.733393], [3.513188, 0.657802, 10.780013], [5.459604, -0.76873, 10.692987], [5.027398, 2.628692, 10.697701], [3.754775, -1.033983, 8.975967], [8.182704, 4.850826, 8.964245], [5.235508, 0.922065, 8.963708], [4.75034, 4.377965, 8.992618], [1.827804, 0.425251, 8.963715], [5.453465, -0.810279, 7.224381], [7.472519, -2.300222, 7.266618], [4.513044, 6.08755, 7.209538], [6.462116, 4.62089, 7.228942], [3.522453, 0.651863, 7.193348], [4.714356, 4.301751, 5.569225], [1.751733, 0.48959, 5.484012], [3.71969, -1.120209, 5.347842], [8.240495, 4.846068, 5.55282], [5.278433, 0.919773, 5.49631]]}, "relaxed_by_dft_angstrom": {"symbols": ["Ni", "Ni", "Ni", "Ni", "Ni", "Ni", "Ni", "Ni", "Ni", "Ni", "Ni", "Ni", "Ni", "Ni", "Ni", "Ni", "Ni", "Ni", "Ni", "Ni", "Ni", "Ni", "Ni", "Ni", "Ni", "Ni", "S", "Ni", "Ni", "Ni", "Ni", "Ni", "Ni", "Ni", "Ni", "Ni", "Ni", "Ni", "Ni", "Ni", "Ni", "Ni", "Ni", "Ni", "Ni", "Ni", "Ni", "Ni", "Ni", "Ni", "Ni", "Ni", "Ni", "Ni", "Ni", "Ni", "Ni", "Ni", "Ni", "Ni", "Ni", "Ni", "Ni", "Ni", "Ni", "Ni", "Ni", "Ni", "Ni", "Ni", "Ni", "Ni", "Ni", "Ni", "Ni", "Ni", "Ni", "Ni", "Ni", "Ni", "Ni", "Ni", "Ni", "Ni", "Ni", "Ni", "Ni", "Ni", "Ni", "Ni", "Ni", "Ni", "Ni", "Ni", "Ni", "Ni", "Ni", "Ni", "Ni", "Ni"], "cell": [[7.378801, -2.4596, 0.0], [2.4596, 7.378801, 0.0], [0.0, 0.0, 17.910358]], "positions": [[7.347969, 2.255395, 14.508401], [2.347985, 2.264393, 14.458491], [2.412358, 4.715826, 14.485548], [4.868658, 2.380554, 14.33361], [7.278107, -0.171556, 14.260613], [8.535581, 3.524332, 16.172753], [3.618244, 3.51845, 16.182581], [6.081549, 1.065657, 16.156269], [1.122516, 1.071331, 16.166277], [8.529537, 1.02852, 16.189716], [7.293727, -2.613912, 0.013843], [7.294244, -0.164297, 0.013978], [7.304713, 2.307096, 0.011276], [2.395311, 2.294335, 0.015458], [2.380222, 4.761205, 0.014419], [1.143613, 1.072034, 1.761688], [8.553278, 1.068629, 1.7217], [8.548355, 3.551433, 1.788654], [3.619346, 3.520759, 1.776566], [6.063795, 1.09832, 1.755179], [2.311893, 2.275813, 3.516303], [2.414697, 4.747514, 3.476175], [7.327822, -2.538332, 3.632827], [7.300233, -0.087905, 3.413231], [7.3583, 2.276956, 3.434523], [2.816082, 5.83342, 12.474533], [7.19192, -0.532818, 12.126443], [6.719769, 3.037269, 12.478429], [8.67406, 1.356417, 12.59667], [3.359936, 2.376785, 12.414612], [6.984079, 1.216426, 10.70444], [1.574768, 2.181314, 10.685486], [8.449721, 3.150788, 10.755347], [3.013402, 4.116786, 10.717279], [7.480034, -2.288649, 10.650047], [8.693403, 1.439323, 8.965557], [3.276975, 2.39103, 8.968925], [2.785182, 5.833447, 8.969525], [7.208816, -0.53547, 8.929069], [6.739898, 2.900223, 8.9678], [3.009488, 4.115085, 7.229494], [5.015161, 2.638427, 7.265898], [6.970654, 1.181518, 7.207442], [1.554669, 2.169873, 7.23143], [8.443037, 3.119188, 7.193397], [7.178765, -0.606998, 5.589633], [6.676696, 2.962501, 5.485366], [8.646407, 1.347606, 5.352213], [3.327519, 2.393198, 5.550554], [2.823495, 5.8409, 5.492312], [2.415857, -0.194791, 14.533242], [7.219498, 4.72057, 14.439747], [4.809011, -0.176327, 14.501841], [7.312793, -2.663101, 14.414351], [4.837391, 4.825201, 14.545383], [3.621889, 1.087665, 16.177137], [6.077319, -1.39444, 16.145645], [3.605208, 6.000406, 16.219304], [6.063823, 3.514213, 16.192381], [3.630654, -1.401425, 16.241375], [4.842715, 2.290213, 0.013849], [4.837301, 4.749872, 0.028796], [2.385553, -0.135338, 0.019431], [7.327278, 4.75066, 0.018566], [4.858049, -0.149943, 0.013394], [6.070693, 3.527885, 1.758788], [3.638035, -1.386693, 1.715878], [3.628892, 1.092549, 1.78759], [6.079474, -1.392725, 1.781685], [3.599264, 6.017935, 1.746845], [7.229877, 4.737669, 3.514538], [4.868442, -0.168608, 3.477922], [4.869312, 2.38499, 3.631795], [4.843415, 4.832658, 3.399406], [2.435607, -0.184405, 3.42955], [5.354171, 0.928395, 12.505215], [4.72196, 4.319177, 12.360054], [1.640051, 0.586133, 12.535096], [3.676526, -1.07802, 12.605363], [8.305721, 4.972251, 12.446312], [4.504411, 6.109319, 10.749176], [6.476575, 4.652, 10.723395], [3.517051, 0.663855, 10.76671], [5.451973, -0.782304, 10.690381], [5.028061, 2.637509, 10.688872], [3.75966, -1.030679, 8.970254], [8.181624, 4.84959, 8.964745], [5.23327, 0.924766, 8.966092], [4.751476, 4.381912, 8.980639], [1.830377, 0.425314, 8.966178], [5.458121, -0.807525, 7.227308], [7.478669, -2.290552, 7.267723], [4.51538, 6.092227, 7.205468], [6.465461, 4.626106, 7.22766], [3.524728, 0.659347, 7.19234], [4.717674, 4.310485, 5.57559], [1.756132, 0.502259, 5.482523], [3.724283, -1.112107, 5.35128], [8.246849, 4.853927, 5.549075], [5.285167, 0.923573, 5.48988]]}}, {"cell": "Σ5(100) twist boundary with one S", "site": "interstitial, with like sites only 2.36 Å apart, 10 neighbours at 2.07–2.79 Å and the next at 3.63", "energy_from_the_grain_eV": -1.281, "dft_version": "0.2.0", "k_mesh": [4, 4, 2], "energy_eV": -585425.5951841351, "stress_GPa": [[-0.2052, 0.0054, -0.2632], [0.0054, -0.1909, -0.7895], [-0.2632, -0.7895, -1.8965]], "total_site_moment_bohr_magnetons": 78.42, "start_made_by": "relaxation in the learned potential PET-OMat", "start_angstrom": {"symbols": ["Ni", "Ni", "Ni", "Ni", "Ni", "Ni", "Ni", "Ni", "Ni", "Ni", "Ni", "Ni", "Ni", "Ni", "Ni", "Ni", "Ni", "Ni", "Ni", "Ni", "Ni", "Ni", "Ni", "Ni", "Ni", "Ni", "Ni", "Ni", "Ni", "Ni", "Ni", "Ni", "Ni", "Ni", "Ni", "Ni", "Ni", "Ni", "Ni", "Ni", "Ni", "Ni", "Ni", "Ni", "Ni", "Ni", "Ni", "Ni", "Ni", "Ni", "Ni", "Ni", "Ni", "Ni", "Ni", "Ni", "Ni", "Ni", "Ni", "Ni", "Ni", "Ni", "Ni", "Ni", "Ni", "Ni", "Ni", "Ni", "Ni", "Ni", "Ni", "Ni", "Ni", "Ni", "Ni", "Ni", "Ni", "Ni", "Ni", "Ni", "Ni", "Ni", "Ni", "Ni", "Ni", "Ni", "Ni", "Ni", "Ni", "Ni", "Ni", "Ni", "Ni", "Ni", "Ni", "Ni", "Ni", "Ni", "Ni", "Ni", "S"], "cell": [[7.378801, -2.4596, 0.0], [2.4596, 7.378801, 0.0], [0.0, 0.0, 17.910358]], "positions": [[7.359832, 2.283678, 14.521456], [2.318616, 2.281473, 14.445687], [2.424028, 4.745951, 14.470459], [4.868565, 2.391707, 14.318373], [7.316836, -0.082573, 14.546135], [8.557967, 3.554515, 16.147066], [3.626001, 3.520683, 16.16442], [6.066369, 1.100199, 16.186602], [1.157624, 1.070613, 16.188485], [8.562433, 1.0737, 16.219057], [7.303258, -2.62657, -0.00555], [7.302944, -0.159658, 0.002702], [7.313808, 2.317073, 0.001236], [2.408801, 2.291302, 0.010294], [2.388072, 4.761955, -0.011351], [1.132329, 1.063817, 1.722503], [8.559155, 1.079327, 1.701454], [8.541734, 3.53533, 1.776079], [3.618796, 3.520225, 1.751934], [6.08742, 1.077626, 1.741368], [2.302558, 2.329936, 3.478901], [2.413146, 4.759055, 3.49132], [7.256631, -2.548798, 3.624772], [7.33862, -0.111638, 3.409513], [7.361256, 2.251507, 3.442529], [2.791531, 5.848462, 12.462627], [7.143294, -0.603203, 12.38695], [6.641915, 2.959793, 12.485384], [8.621658, 1.343374, 12.6141], [3.300709, 2.394113, 12.408715], [6.943593, 1.184105, 10.767595], [1.524012, 2.169774, 10.7446], [8.413546, 3.12125, 10.786019], [2.978501, 4.118229, 10.748738], [7.446006, -2.27558, 10.714028], [8.658828, 1.440142, 9.028277], [3.246941, 2.403013, 9.007024], [2.753164, 5.857233, 9.034078], [7.17843, -0.533197, 9.020025], [6.714807, 2.904814, 9.020644], [2.973673, 4.174843, 7.318421], [5.005339, 2.676969, 7.319058], [6.967986, 1.207782, 7.286296], [1.507853, 2.190388, 7.300224], [8.41207, 3.146338, 7.246647], [7.17816, -0.593021, 5.613215], [6.670068, 3.02627, 5.497485], [8.574863, 1.405901, 5.397956], [3.241299, 2.575027, 5.657586], [2.774964, 5.844508, 5.531408], [2.444379, -0.174876, 14.524371], [7.237536, 4.746658, 14.447702], [4.881026, -0.168523, 14.472281], [7.331582, -2.526853, 14.318986], [4.859807, 4.838539, 14.545831], [3.639806, 1.093008, 16.159134], [6.084693, -1.3926, 16.165489], [3.611744, 6.017957, 16.184346], [6.072613, 3.530973, 16.185493], [3.645452, -1.379918, 16.227256], [4.847878, 2.297305, 0.012818], [4.840401, 4.75102, 0.002868], [2.396026, -0.149736, 0.015703], [7.328839, 4.746905, 0.002083], [4.861862, -0.153071, 0.015265], [6.077507, 3.51131, 1.736913], [3.63837, -1.423938, 1.70367], [3.638355, 1.067248, 1.74375], [6.09, -1.426177, 1.736431], [3.573913, 5.975562, 1.704306], [7.220172, 4.676584, 3.525242], [4.97505, -0.291197, 3.462351], [4.918544, 2.409357, 3.614085], [4.840263, 4.780789, 3.400393], [2.288303, -0.283961, 3.365142], [5.246213, 0.927044, 12.460804], [4.684603, 4.312925, 12.387254], [1.726288, 0.504493, 12.487399], [3.700109, -1.113665, 12.614712], [8.217539, 4.856798, 12.411629], [4.488272, 6.107494, 10.768664], [6.439386, 4.631295, 10.747591], [3.49632, 0.662551, 10.77395], [5.433256, -0.799141, 10.746482], [4.984593, 2.637503, 10.705829], [3.7402, -1.025731, 9.009909], [8.160683, 4.857699, 9.021492], [5.221613, 0.92618, 9.007463], [4.721589, 4.394584, 9.01986], [1.79254, 0.442517, 9.012434], [5.463641, -0.793713, 7.281359], [7.440008, -2.278114, 7.321274], [4.482783, 6.112184, 7.270792], [6.455099, 4.644089, 7.285813], [3.510614, 0.684029, 7.278976], [4.703618, 4.370852, 5.622334], [1.684365, 0.475357, 5.543827], [3.729501, -1.157771, 5.408643], [8.23798, 4.881681, 5.580199], [5.395037, 0.968769, 5.560376], [3.572765, 0.876212, 4.511364]]}, "relaxed_by_dft_angstrom": {"symbols": ["Ni", "Ni", "Ni", "Ni", "Ni", "Ni", "Ni", "Ni", "Ni", "Ni", "Ni", "Ni", "Ni", "Ni", "Ni", "Ni", "Ni", "Ni", "Ni", "Ni", "Ni", "Ni", "Ni", "Ni", "Ni", "Ni", "Ni", "Ni", "Ni", "Ni", "Ni", "Ni", "Ni", "Ni", "Ni", "Ni", "Ni", "Ni", "Ni", "Ni", "Ni", "Ni", "Ni", "Ni", "Ni", "Ni", "Ni", "Ni", "Ni", "Ni", "Ni", "Ni", "Ni", "Ni", "Ni", "Ni", "Ni", "Ni", "Ni", "Ni", "Ni", "Ni", "Ni", "Ni", "Ni", "Ni", "Ni", "Ni", "Ni", "Ni", "Ni", "Ni", "Ni", "Ni", "Ni", "Ni", "Ni", "Ni", "Ni", "Ni", "Ni", "Ni", "Ni", "Ni", "Ni", "Ni", "Ni", "Ni", "Ni", "Ni", "Ni", "Ni", "Ni", "Ni", "Ni", "Ni", "Ni", "Ni", "Ni", "Ni", "S"], "cell": [[7.378801, -2.4596, 0.0], [2.4596, 7.378801, 0.0], [0.0, 0.0, 17.910358]], "positions": [[7.358793, 2.272831, 14.517132], [2.313843, 2.269528, 14.443206], [2.423857, 4.738772, 14.465589], [4.866489, 2.383911, 14.320913], [7.311699, -0.091763, 14.549991], [8.553496, 3.548984, 16.144777], [3.625526, 3.518561, 16.161523], [6.065098, 1.096393, 16.187261], [1.152081, 1.064408, 16.18632], [8.561464, 1.064836, 16.219084], [7.302048, -2.635667, -0.007804], [7.301014, -0.164617, 0.002192], [7.310625, 2.316719, 0.002507], [2.409461, 2.291715, 0.007652], [2.38278, 4.758663, -0.012935], [1.126478, 1.056403, 1.721347], [8.560043, 1.073488, 1.699406], [8.540174, 3.534159, 1.779249], [3.620334, 3.526265, 1.750349], [6.088427, 1.075196, 1.738296], [2.300879, 2.328679, 3.462774], [2.417083, 4.74811, 3.493638], [7.257673, -2.55775, 3.622499], [7.33207, -0.115462, 3.405347], [7.360162, 2.245115, 3.445325], [2.795703, 5.854309, 12.467496], [7.144697, -0.592769, 12.383094], [6.646121, 2.9724, 12.487857], [8.624555, 1.351734, 12.61184], [3.305713, 2.403172, 12.412651], [6.944524, 1.186844, 10.769281], [1.5233, 2.178065, 10.746765], [8.413287, 3.128357, 10.788308], [2.979253, 4.122725, 10.747481], [7.45055, -2.267907, 10.714001], [8.663319, 1.448146, 9.030531], [3.244055, 2.405615, 9.010281], [2.750907, 5.863043, 9.035662], [7.179862, -0.528075, 9.020535], [6.716964, 2.90358, 9.019579], [2.973059, 4.173934, 7.319962], [5.007877, 2.68266, 7.319185], [6.970569, 1.207343, 7.286184], [1.507621, 2.199831, 7.30138], [8.411524, 3.14821, 7.243478], [7.175213, -0.586032, 5.61738], [6.673813, 3.033115, 5.498421], [8.581068, 1.412436, 5.400229], [3.241355, 2.569122, 5.659024], [2.78468, 5.850903, 5.529089], [2.442947, -0.185125, 14.520434], [7.233337, 4.734048, 14.445228], [4.881041, -0.175987, 14.468232], [7.328884, -2.53528, 14.321245], [4.854932, 4.830385, 14.549363], [3.63553, 1.087257, 16.157843], [6.083793, -1.395349, 16.163805], [3.609647, 6.013909, 16.185604], [6.069681, 3.524341, 16.184713], [3.644996, -1.3907, 16.225961], [4.848107, 2.29148, 0.010654], [4.840433, 4.74689, 0.001526], [2.392155, -0.150085, 0.012446], [7.331304, 4.746599, 0.003148], [4.856509, -0.156768, 0.013798], [6.074237, 3.508405, 1.737211], [3.636986, -1.430014, 1.703542], [3.634271, 1.0659, 1.73109], [6.09233, -1.427375, 1.736543], [3.573967, 5.976658, 1.702765], [7.219061, 4.668861, 3.524306], [4.974316, -0.292401, 3.454623], [4.922849, 2.406187, 3.602168], [4.836103, 4.782071, 3.39859], [2.291891, -0.279271, 3.363703], [5.250705, 0.933005, 12.464854], [4.685595, 4.322374, 12.383722], [1.729637, 0.516912, 12.48988], [3.703124, -1.106182, 12.612172], [8.223216, 4.8661, 12.415953], [4.489164, 6.109476, 10.771562], [6.441021, 4.63836, 10.748372], [3.49635, 0.669716, 10.775242], [5.434523, -0.795333, 10.745824], [4.990697, 2.646403, 10.707124], [3.743878, -1.021208, 9.012073], [8.158349, 4.859891, 9.02022], [5.219548, 0.932349, 9.008929], [4.724092, 4.397869, 9.021201], [1.79282, 0.441791, 9.015076], [5.465904, -0.792373, 7.284431], [7.444222, -2.273976, 7.323321], [4.480389, 6.106429, 7.272378], [6.454227, 4.648375, 7.285516], [3.508157, 0.687558, 7.291638], [4.69952, 4.372323, 5.624138], [1.683776, 0.477369, 5.559954], [3.734847, -1.157819, 5.420559], [8.240941, 4.887452, 5.577402], [5.395173, 0.970171, 5.568104], [3.57238, 0.87634, 4.511364]]}}, {"cell": "Σ5(100) twist boundary with one S", "site": "interstitial, with like sites only 2.61 Å apart, 9 neighbours at 2.07–2.68 Å and the next at 3.18", "energy_from_the_grain_eV": -0.863, "dft_version": "0.2.0", "k_mesh": [4, 4, 2], "energy_eV": -585425.1961885769, "stress_GPa": [[-0.7106, -0.1157, 0.2145], [-0.1157, -0.7758, 0.2426], [0.2145, 0.2426, -1.4781]], "total_site_moment_bohr_magnetons": 78.68, "start_made_by": "relaxation in the learned potential PET-OMat", "start_angstrom": {"symbols": ["Ni", "Ni", "Ni", "Ni", "Ni", "Ni", "Ni", "Ni", "Ni", "Ni", "Ni", "Ni", "Ni", "Ni", "Ni", "Ni", "Ni", "Ni", "Ni", "Ni", "Ni", "Ni", "Ni", "Ni", "Ni", "Ni", "Ni", "Ni", "Ni", "Ni", "Ni", "Ni", "Ni", "Ni", "Ni", "Ni", "Ni", "Ni", "Ni", "Ni", "Ni", "Ni", "Ni", "Ni", "Ni", "Ni", "Ni", "Ni", "Ni", "Ni", "Ni", "Ni", "Ni", "Ni", "Ni", "Ni", "Ni", "Ni", "Ni", "Ni", "Ni", "Ni", "Ni", "Ni", "Ni", "Ni", "Ni", "Ni", "Ni", "Ni", "Ni", "Ni", "Ni", "Ni", "Ni", "Ni", "Ni", "Ni", "Ni", "Ni", "Ni", "Ni", "Ni", "Ni", "Ni", "Ni", "Ni", "Ni", "Ni", "Ni", "Ni", "Ni", "Ni", "Ni", "Ni", "Ni", "Ni", "Ni", "Ni", "Ni", "S"], "cell": [[7.378801, -2.4596, 0.0], [2.4596, 7.378801, 0.0], [0.0, 0.0, 17.910358]], "positions": [[7.506255, 2.572381, 14.458926], [2.459525, 2.563613, 14.530663], [2.524965, 4.935452, 14.523595], [4.949839, 2.491965, 14.301808], [7.425993, 0.121684, 14.502428], [8.684356, 3.78222, 16.186557], [3.76506, 3.761101, 16.186044], [6.203534, 1.338377, 16.17016], [1.275974, 1.302145, 16.174966], [8.65935, 1.324366, 16.231354], [7.454518, -2.376746, 0.023657], [7.445366, 0.094676, 0.018323], [7.432183, 2.556521, 0.011528], [2.526812, 2.552435, 0.022337], [2.538064, 5.016481, 0.016974], [1.306531, 1.320854, 1.755788], [8.680751, 1.354754, 1.743868], [8.677495, 3.767005, 1.747084], [3.750397, 3.788051, 1.788264], [6.211533, 1.349273, 1.756769], [2.491276, 2.58535, 3.439769], [2.505163, 4.995426, 3.624587], [7.397771, -2.36876, 3.456387], [7.437037, 0.135165, 3.42582], [7.427748, 2.576527, 3.479362], [2.66964, 5.613525, 12.395909], [7.013387, -0.86148, 12.472805], [6.526773, 2.612983, 12.408571], [8.573875, 1.169891, 12.631949], [3.167181, 2.05781, 12.452158], [6.82906, 0.869729, 10.751883], [1.391416, 1.877818, 10.774302], [8.298261, 2.833244, 10.745303], [2.865445, 3.82441, 10.758107], [7.295091, -2.541173, 10.711762], [8.51612, 1.102987, 9.033352], [3.103017, 2.088657, 9.022348], [2.641113, 5.573308, 9.03264], [7.053025, -0.85594, 8.977696], [6.564509, 2.592781, 9.039627], [2.894816, 3.831516, 7.330409], [4.841852, 2.367461, 7.361404], [6.78487, 0.811404, 7.218315], [1.396641, 1.908518, 7.282956], [8.229779, 2.797458, 7.351499], [6.386424, -0.997517, 5.205159], [6.432113, 2.558463, 5.579565], [8.447725, 1.1608, 5.363394], [3.246149, 2.218952, 5.586578], [3.945011, 6.392979, 5.131853], [2.589366, 0.109028, 14.466983], [7.38583, 5.027796, 14.537642], [4.985197, 0.015334, 14.536633], [7.414012, -2.425973, 14.311082], [4.968782, 5.039788, 14.493136], [3.758528, 1.329594, 16.186594], [6.228426, -1.161109, 16.200999], [3.745146, 6.252463, 16.169578], [6.193078, 3.760868, 16.166467], [3.735012, -1.137888, 16.2386], [4.983157, 2.564865, 0.013952], [4.968373, 5.007128, 0.019288], [2.509459, 0.10554, 0.01806], [7.439833, 4.992267, 0.009932], [4.99185, 0.111971, 0.004958], [6.193046, 3.773207, 1.758405], [3.748339, -1.115517, 1.697869], [3.779774, 1.349966, 1.750244], [6.220128, -1.13388, 1.705067], [3.752007, 6.23661, 1.788859], [7.427219, 5.051837, 3.382621], [5.012978, 0.06316, 3.422414], [4.936599, 2.52626, 3.643447], [5.042535, 5.028706, 3.440772], [2.647682, 0.136089, 3.487585], [5.120032, 0.691059, 12.406519], [4.565395, 4.058828, 12.4556], [1.606354, 0.164152, 12.423137], [3.660323, -1.292136, 12.63468], [8.092421, 4.506051, 12.462444], [4.382746, 5.816244, 10.756578], [6.329301, 4.344575, 10.77303], [3.373452, 0.367768, 10.752737], [5.329633, -1.096397, 10.760727], [4.829284, 2.352403, 10.709417], [3.625617, -1.331341, 9.018771], [8.049357, 4.572825, 8.994749], [5.084734, 0.6087, 8.997823], [4.615273, 4.084952, 9.050725], [1.63892, 0.154887, 8.989708], [5.299582, -1.11543, 7.274067], [7.363306, -2.515592, 7.094648], [4.423251, 5.77512, 7.346737], [6.353897, 4.317846, 7.250786], [3.284789, 0.368101, 7.19522], [4.650144, 4.101304, 5.551603], [1.258467, 1.25927, 5.064512], [3.856408, -1.382446, 5.335565], [8.156971, 4.16664, 5.363614], [4.976945, 0.754996, 5.605088], [2.371379, 5.263448, 5.830016]]}, "relaxed_by_dft_angstrom": {"symbols": ["Ni", "Ni", "Ni", "Ni", "Ni", "Ni", "Ni", "Ni", "Ni", "Ni", "Ni", "Ni", "Ni", "Ni", "Ni", "Ni", "Ni", "Ni", "Ni", "Ni", "Ni", "Ni", "Ni", "Ni", "Ni", "Ni", "Ni", "Ni", "Ni", "Ni", "Ni", "Ni", "Ni", "Ni", "Ni", "Ni", "Ni", "Ni", "Ni", "Ni", "Ni", "Ni", "Ni", "Ni", "Ni", "Ni", "Ni", "Ni", "Ni", "Ni", "Ni", "Ni", "Ni", "Ni", "Ni", "Ni", "Ni", "Ni", "Ni", "Ni", "Ni", "Ni", "Ni", "Ni", "Ni", "Ni", "Ni", "Ni", "Ni", "Ni", "Ni", "Ni", "Ni", "Ni", "Ni", "Ni", "Ni", "Ni", "Ni", "Ni", "Ni", "Ni", "Ni", "Ni", "Ni", "Ni", "Ni", "Ni", "Ni", "Ni", "Ni", "Ni", "Ni", "Ni", "Ni", "Ni", "Ni", "Ni", "Ni", "Ni", "S"], "cell": [[7.378801, -2.4596, 0.0], [2.4596, 7.378801, 0.0], [0.0, 0.0, 17.910358]], "positions": [[7.515871, 2.587375, 14.451281], [2.463931, 2.580102, 14.531821], [2.536265, 4.945729, 14.52828], [4.955214, 2.500953, 14.302159], [7.430394, 0.130887, 14.499503], [8.688555, 3.790833, 16.18289], [3.770826, 3.766849, 16.187838], [6.205677, 1.345635, 16.16734], [1.28107, 1.310382, 16.173121], [8.662182, 1.336228, 16.230949], [7.455706, -2.369699, 0.016125], [7.445608, 0.101802, 0.017441], [7.430705, 2.55975, 0.008055], [2.53095, 2.552785, 0.015467], [2.540225, 5.021466, 0.015569], [1.307589, 1.319852, 1.739155], [8.682649, 1.358845, 1.735018], [8.675706, 3.775994, 1.741678], [3.75626, 3.776736, 1.783026], [6.211088, 1.352602, 1.765488], [2.484524, 2.561837, 3.430686], [2.504421, 4.987102, 3.578189], [7.402518, -2.365097, 3.449981], [7.44384, 0.121226, 3.407725], [7.442827, 2.583092, 3.485493], [2.66275, 5.603032, 12.39384], [7.009921, -0.868259, 12.478021], [6.520484, 2.600974, 12.409195], [8.568566, 1.161852, 12.628094], [3.160136, 2.039883, 12.457944], [6.828266, 0.86239, 10.750549], [1.390639, 1.870145, 10.779893], [8.297551, 2.826597, 10.743983], [2.863256, 3.820527, 10.760723], [7.289627, -2.549763, 10.710867], [8.514377, 1.098519, 9.036262], [3.09981, 2.095209, 9.028296], [2.644957, 5.567005, 9.028925], [7.056132, -0.860322, 8.983211], [6.562633, 2.588426, 9.048278], [2.900096, 3.84329, 7.31945], [4.841524, 2.363595, 7.366292], [6.780186, 0.810214, 7.23094], [1.401022, 1.909751, 7.283486], [8.226809, 2.789533, 7.361928], [6.403193, -0.974309, 5.21475], [6.43607, 2.552224, 5.582752], [8.431914, 1.123555, 5.36835], [3.24617, 2.222481, 5.589893], [3.924814, 6.369404, 5.128423], [2.597868, 0.127251, 14.459414], [7.390697, 5.042173, 14.535379], [4.994394, 0.025789, 14.539723], [7.419559, -2.415911, 14.313501], [4.976153, 5.049111, 14.491125], [3.763713, 1.337974, 16.183903], [6.232364, -1.153468, 16.200496], [3.749095, 6.257894, 16.166868], [6.19965, 3.767154, 16.162774], [3.740933, -1.125899, 16.235306], [4.98883, 2.570992, 0.01412], [4.9757, 5.008648, 0.012054], [2.511167, 0.104663, 0.013497], [7.443986, 4.994338, 0.006162], [4.993241, 0.119046, 0.001586], [6.19739, 3.776576, 1.765548], [3.754055, -1.116767, 1.692096], [3.782723, 1.347558, 1.750889], [6.219139, -1.134059, 1.700216], [3.754562, 6.232484, 1.773878], [7.431649, 5.059858, 3.389413], [5.016251, 0.059714, 3.423572], [4.941302, 2.528108, 3.647597], [5.035953, 5.035342, 3.439622], [2.634302, 0.115826, 3.469416], [5.115862, 0.68079, 12.402848], [4.556568, 4.053057, 12.463359], [1.59838, 0.147491, 12.424276], [3.656468, -1.299299, 12.630852], [8.088628, 4.49063, 12.466369], [4.377999, 5.809265, 10.756517], [6.325975, 4.336646, 10.775625], [3.36894, 0.361193, 10.752582], [5.327371, -1.103561, 10.766766], [4.820971, 2.346592, 10.715529], [3.619168, -1.33687, 9.028177], [8.044866, 4.572644, 8.998243], [5.085482, 0.601773, 9.007527], [4.614038, 4.078296, 9.051973], [1.642082, 0.154775, 8.989133], [5.292343, -1.115088, 7.273917], [7.355707, -2.511074, 7.119895], [4.438409, 5.781224, 7.341658], [6.351317, 4.313158, 7.269618], [3.3068, 0.377376, 7.221722], [4.678944, 4.095597, 5.561961], [1.269484, 1.242111, 5.064573], [3.838462, -1.365794, 5.338655], [8.114506, 4.207223, 5.40884], [4.972176, 0.762884, 5.611081], [2.314004, 5.258185, 5.787774]]}}], "run_times": ["r²SCAN equation of state in the DFT code (1 atoms): 30 s on 16 vCPUs (AMD EPYC).", "vibrations with the learned potential PET-OMat (108 atoms): 71 s on 16 vCPUs (AMD EPYC).", "search for sites, and vibrations, with the learned potential PET-OMat, 4 runs (88 to 108 atoms): 130 to 276 s each on 16 vCPUs (AMD EPYC, Intel Xeon).", "r²SCAN relaxation, 2 runs (100 to 108 atoms): 260 to 439 s each on 16 vCPUs (AMD EPYC).", "r²SCAN relaxation, 12 runs (88 to 108 atoms): 182 to 2,368 s each on 60 vCPUs (AMD EPYC).", "search for the boundary's structure with the learned potential PET-OMat, 3 runs (88 to 100 atoms): 43 to 80 s each on 16 vCPUs (AMD EPYC, Intel Xeon)."]}